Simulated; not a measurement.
{"series": "On fluorides and fluorinated surfaces, a metal atom takes 1 NMe₂ in exchange for the surface's halide", "what_changes": "the surface", "about": "These values are gathered from the members' own records, and the series may have further members that aren't given here. A pair of members is compared in the methods that have both. The methods disagree on it if two put it in opposite orders, each by more than any stated margin, and it's otherwise too close to tell if one is within that margin. Signs are counted likewise. A percentage is null where the mean size is within the margin. Agreement between methods doesn't show that they're right.", "quantities": [{"quantity": "the energy to take up the last ligand from its acid, in eV", "methods_and_checks": ["A model of a step in thermal atomic layer etching. Materials and reagents are varied systematically, so this pair needn't be a known or workable etch. Each value is the energy of its equation's right side less the left, so a large positive one is a very unfavourable step. What isn't in square brackets is a gas. Each gas is the one written molecule, though some would condense or form dimers, as those of Al and Ga do strongly. Plane-wave PAW DFT, with no zero-point terms. Learned potentials proposed the structures, r²SCAN+rVV10 converged them, and any other method is a single point on those. RPBE has no dispersion term, so can put a state that dispersion binds, as it does a large adsorbed molecule, far too high. This sort missed our check against the temperatures at which chlorosilanes and TiCl₄ begin to etch fluoride powders, which tests only an order. Over 17 cases, the energy of an atom's whole removal from one flat face in r²SCAN+rVV10 put 28 of 38 like pairs (74%) in the measured order, where the mark was 75% and chance gives 50%. Those cases rest on seven slabs, and no other ligand or sort of surface was tested. With two or more ligands on the atom, one search alone can miss a far lower form. "], "members": [{"member": "BaF₂(111)", "note": "[surface] + HNMe₂ → [Ba with 1 NMe₂] + HF. With 1 NMe₂, a ligand is mainly bonded to a neighbouring Ba atom. NMe₂ is dimethylamide.", "r²SCAN+rVV10": 2.22, "HSE06-D3(BJ)": 2.09, "rev-vdW-DF2": 2.2, "RPBE": 2.6, "ωB97M-V": 2.22}, {"member": "CaF₂(111)", "note": "[surface] + HNMe₂ → [Ca with 1 NMe₂] + HF. NMe₂ is dimethylamide.", "r²SCAN+rVV10": 2.2, "HSE06-D3(BJ)": 2.07, "rev-vdW-DF2": 2.19, "RPBE": 2.67, "ωB97M-V": 2.21}, {"member": "CdF₂(111)", "note": "[surface] + HNMe₂ → [Cd with 1 NMe₂] + HF. NMe₂ is dimethylamide. By a learned potential, the surface with 1 NMe₂ on its Cd atom and 1 F fewer is metastable by about 1.3 eV.", "r²SCAN+rVV10": 0.99, "HSE06-D3(BJ)": 0.9, "rev-vdW-DF2": 0.87, "RPBE": 1.46, "ωB97M-V": 1.04}, {"member": "GaF₃(01-12) at its fivefold site", "note": "[surface] + HNMe₂ → [Ga with 1 NMe₂] + HF. NMe₂ is dimethylamide.", "r²SCAN+rVV10": 0.2, "rev-vdW-DF2": 0.15, "RPBE": 0.94, "ωB97M-V": 0.15}, {"member": "GaF₃(01-12) at its sixfold site", "note": "[surface] + HNMe₂ → [Ga with 1 NMe₂] + HF. NMe₂ is dimethylamide.", "r²SCAN+rVV10": 0.2, "rev-vdW-DF2": 0.15, "RPBE": 0.93, "ωB97M-V": 0.15}, {"member": "GaF₃(01-12) with one added GaF₃ unit", "note": "[surface] + HNMe₂ → [Ga with 1 NMe₂] + HF. NMe₂ is dimethylamide. By a learned potential, the surface with 1 NMe₂ on its Ga atom and 1 F fewer is metastable by about 1.0 eV.", "rev-vdW-DF2": -0.44, "RPBE": 0.24}, {"member": "GaN(0001), with three F for every four top Ga atoms", "note": "[surface] + HNMe₂ → [Ga with 1 NMe₂] + HF. With 1 NMe₂, 5 of the surface's own F have gone to new sites, and that state's energy includes this, on which the methods can differ much. NMe₂ is dimethylamide. Its own record lists a doubt.", "r²SCAN+rVV10": -0.07, "rev-vdW-DF2": -0.09, "RPBE": 0.51, "ωB97M-V": -0.08}, {"member": "HfF₄(-111)", "note": "[surface] + HNMe₂ → [Hf with 1 NMe₂] + HF. NMe₂ is dimethylamide. This slab ends otherwise than ZrF₄'s of the same face, with two terminal F on the site for one, so their difference isn't the element's.", "r²SCAN+rVV10": 0.74, "HSE06-D3(BJ)": 0.68, "rev-vdW-DF2": 0.73, "RPBE": 1.2, "ωB97M-V": 0.74}, {"member": "HfF₄(100)", "note": "[surface] + HNMe₂ → [Hf with 1 NMe₂] + HF. NMe₂ is dimethylamide.", "r²SCAN+rVV10": 0.68, "rev-vdW-DF2": 0.7, "RPBE": 1.18}, {"member": "HfF₄(100) with one added HfF₄ unit", "note": "[surface] + HNMe₂ → [Hf with 1 NMe₂] + HF. It starts from a rebuilt surface, 0.09 eV below the prepared one in r²SCAN+rVV10, in which the Hf atom has 6 F as neighbours. HSE06-D3(BJ), rev-vdW-DF2 and above all RPBE put the prepared surface below the rebuilt one, which shifts their values wherever only one side is rebuilt. With 1 NMe₂, the Hf atom has moved 2.2 Å from its place in the rebuilt surface. NMe₂ is dimethylamide.", "r²SCAN+rVV10": 0.53, "ωB97M-V": 0.62}, {"member": "InF₃(01-12)", "note": "[surface] + HNMe₂ → [In with 1 NMe₂] + HF. NMe₂ is dimethylamide.", "r²SCAN+rVV10": 0.28, "rev-vdW-DF2": 0.18, "RPBE": 0.81, "ωB97M-V": 0.26}, {"member": "LaF₃(0001)", "note": "[surface] + HNMe₂ → [La with 1 NMe₂] + HF. NMe₂ is dimethylamide.", "r²SCAN+rVV10": 1.81, "rev-vdW-DF2": 1.74, "RPBE": 2.24, "ωB97M-V": 1.75}, {"member": "LiF(100)", "note": "[surface] + HNMe₂ → [Li with 1 NMe₂] + HF. NMe₂ is dimethylamide.", "r²SCAN+rVV10": 2.99, "HSE06-D3(BJ)": 2.78, "rev-vdW-DF2": 2.9, "RPBE": 3.16, "ωB97M-V": 2.94}, {"member": "MgF₂(110)", "note": "[surface] + HNMe₂ → [Mg with 1 NMe₂] + HF. NMe₂ is dimethylamide.", "r²SCAN+rVV10": 2.5, "HSE06-D3(BJ)": 2.39, "rev-vdW-DF2": 2.43, "RPBE": 2.93, "ωB97M-V": 2.42}, {"member": "NiF₂(110)", "note": "[surface] + HNMe₂ → [Ni with 1 NMe₂] + HF. NMe₂ is dimethylamide. HSE06-D3(BJ) is less sure here.", "r²SCAN+rVV10": 1.3, "HSE06-D3(BJ)": 1.48, "rev-vdW-DF2": 0.87, "RPBE": 1.59}, {"member": "ScF₃(100) at its fivefold site", "note": "[surface] + HNMe₂ → [Sc with 1 NMe₂] + HF. NMe₂ is dimethylamide. By a learned potential, the surface with 1 NMe₂ on its Sc atom and 1 F fewer is metastable by about 0.3 eV. Its own record lists a doubt.", "r²SCAN+rVV10": 1.1, "HSE06-D3(BJ)": 1.15, "rev-vdW-DF2": 1.16, "RPBE": 1.74, "ωB97M-V": 1.05}, {"member": "ScF₃(100) at its sixfold site", "note": "[surface] + HNMe₂ → [Sc with 1 NMe₂] + HF. NMe₂ is dimethylamide. Its own record lists a doubt.", "r²SCAN+rVV10": 1.1, "HSE06-D3(BJ)": 1.16, "rev-vdW-DF2": 1.16, "RPBE": 1.74, "ωB97M-V": 1.04}, {"member": "SnF₄(001)", "note": "[surface] + HNMe₂ → [Sn with 1 NMe₂] + HF. NMe₂ is dimethylamide.", "r²SCAN+rVV10": 0.02, "HSE06-D3(BJ)": -0.05, "rev-vdW-DF2": -0.07, "RPBE": 0.44}, {"member": "SrF₂(111)", "note": "[surface] + HNMe₂ → [Sr with 1 NMe₂] + HF. NMe₂ is dimethylamide.", "r²SCAN+rVV10": 2.22, "HSE06-D3(BJ)": 2.09, "rev-vdW-DF2": 2.21, "RPBE": 2.64, "ωB97M-V": 2.22}, {"member": "YF₃(010)", "note": "[surface] + HNMe₂ → [Y with 1 NMe₂] + HF. NMe₂ is dimethylamide.", "r²SCAN+rVV10": 1.44, "HSE06-D3(BJ)": 1.35, "rev-vdW-DF2": 1.42, "RPBE": 2.02, "ωB97M-V": 1.43}, {"member": "ZnF₂(110)", "note": "[surface] + HNMe₂ → [Zn with 1 NMe₂] + HF. NMe₂ is dimethylamide.", "r²SCAN+rVV10": 0.96, "HSE06-D3(BJ)": 1.12, "rev-vdW-DF2": 0.9, "RPBE": 1.79, "ωB97M-V": 0.94}, {"member": "amorphous AlF₃", "note": "[surface] + HNMe₂ → [Al with 1 NMe₂] + HF. NMe₂ is dimethylamide. Its own record lists a doubt.", "r²SCAN+rVV10": 0.96, "rev-vdW-DF2": 0.92, "RPBE": 1.56, "ωB97M-V": 0.87}, {"member": "amorphous AlOF", "note": "[surface] + HNMe₂ → [Al with 1 NMe₂] + HF. It starts from a rebuilt surface, 0.21 eV below the prepared one in r²SCAN+rVV10, in which the Al atom has 4 F and 2 O as neighbours. An O and an F have also traded sites about 5 Å from that atom, which gives 0.05 eV of that gain. NMe₂ is dimethylamide. Its own record lists a doubt.", "r²SCAN+rVV10": 0.73, "HSE06-D3(BJ)": 0.6, "RPBE": 1.29}, {"member": "amorphous Al₂O₃ with 7.2 F per nm²", "note": "[surface] + HNMe₂ → [Al with 1 NMe₂] + HF. With 1 NMe₂, the Al atom has moved 3.0 Å from its site. NMe₂ is dimethylamide. The whole face can rebuild to a lower form. Its own record lists a doubt.", "HSE06-D3(BJ)": 0.5, "rev-vdW-DF2": 0.35, "RPBE": 0.59, "ωB97M-V": 0.38}, {"member": "amorphous HfF₄", "note": "[surface] + HNMe₂ → [Hf with 1 NMe₂] + HF. NMe₂ is dimethylamide. Its own record lists a doubt.", "r²SCAN+rVV10": 0.78, "HSE06-D3(BJ)": 0.72, "rev-vdW-DF2": 0.77, "RPBE": 1.19, "ωB97M-V": 0.77}, {"member": "amorphous HfOF₂", "note": "[surface] + HNMe₂ → [Hf with 1 NMe₂] + HF. It starts from a rebuilt surface, 0.24 eV below the prepared one in r²SCAN+rVV10, in which the Hf atom has moved 2.1 Å and has 6 F and 1 O as neighbours. With 1 NMe₂, 1 of the surface's own F has gone to a new site, and that state's energy includes this, on which the methods can differ much. NMe₂ is dimethylamide. Its own record lists a doubt.", "r²SCAN+rVV10": 0.54, "HSE06-D3(BJ)": 0.38, "rev-vdW-DF2": 0.46, "RPBE": 0.9, "ωB97M-V": 0.5}, {"member": "amorphous HfO₂ with 6.7 F per nm²", "note": "[surface] + HNMe₂ → [Hf with 1 NMe₂] + HF. It starts from a rebuilt surface, 0.21 eV below the prepared one in r²SCAN+rVV10, in which the Hf atom has 5 F and 1 O as neighbours. An O and an F beside that atom have traded sites. NMe₂ is dimethylamide. The whole face can rebuild to a lower form. Its own record lists a doubt.", "r²SCAN+rVV10": 0.65, "rev-vdW-DF2": 0.62, "RPBE": 1.2}, {"member": "amorphous SiO₂ with 4.1 F per nm²", "note": "[surface] + HNMe₂ → [Si with 1 NMe₂] + HF. NMe₂ is dimethylamide. The whole face can rebuild to a lower form. Its own record lists a doubt.", "r²SCAN+rVV10": 0.76, "HSE06-D3(BJ)": 0.64, "rev-vdW-DF2": 0.67, "RPBE": 0.91, "ωB97M-V": 0.67}, {"member": "amorphous ZrF₄", "note": "[surface] + HNMe₂ → [Zr with 1 NMe₂] + HF. NMe₂ is dimethylamide. Its own record lists a doubt.", "r²SCAN+rVV10": 0.74, "HSE06-D3(BJ)": 0.66, "rev-vdW-DF2": 0.72, "RPBE": 0.99, "ωB97M-V": 0.75}, {"member": "fluorinated anatase TiO₂(101), with 10.3 F per nm²", "note": "[surface] + HNMe₂ → [Ti with 1 NMe₂] + HF. NMe₂ is dimethylamide.", "r²SCAN+rVV10": 0.36, "HSE06-D3(BJ)": 0.23, "RPBE": 0.81}, {"member": "fluorinated bixbyite In₂O₃(111), with 3.4 F per nm²", "note": "[surface] + HNMe₂ → [In with 1 NMe₂] + HF. NMe₂ is dimethylamide.", "r²SCAN+rVV10": 0.8, "HSE06-D3(BJ)": 0.65, "RPBE": 1.32, "ωB97M-V": 0.75}, {"member": "fluorinated bixbyite Y₂O₃(111), with 3.1 F per nm²", "note": "[surface] + HNMe₂ → [Y with 1 NMe₂] + HF. NMe₂ is dimethylamide.", "r²SCAN+rVV10": 2.02, "HSE06-D3(BJ)": 1.88, "rev-vdW-DF2": 2.01, "RPBE": 2.6, "ωB97M-V": 1.99}, {"member": "fluorinated monoclinic HfO₂(-111), with 18.3 F per nm²", "note": "[surface] + HNMe₂ → [Hf with 1 NMe₂] + HF. It starts from a rebuilt surface, 1.19 eV below the prepared one in r²SCAN+rVV10, in which the Hf atom has already come out onto the surface, 6.3 Å from its site, and has 6 F as neighbours. An O and an F have also traded sites 8 Å from that atom, which gives 0.2 eV of that gain. With 1 NMe₂, 1 of the surface's own O has changed site. That state's energy includes this, on which the methods can differ much. With 1 NMe₂, the Hf atom has moved 6.5 Å from its place in the rebuilt surface. NMe₂ is dimethylamide. The whole face can rebuild to a lower form. Its own record lists a doubt.", "r²SCAN+rVV10": 0.75, "HSE06-D3(BJ)": 0.87, "rev-vdW-DF2": 1.05}, {"member": "fluorinated monoclinic ZrO₂(-111), with 18.0 F per nm²", "note": "[surface] + HNMe₂ → [Zr with 1 NMe₂] + HF. It starts from a rebuilt surface, 0.85 eV below the prepared one in r²SCAN+rVV10, in which the Zr atom has already come out onto the surface, 6.4 Å from its site, and has 6 F as neighbours. An O and an F have also traded sites 8 Å from that atom, which gives 0.2 eV of that gain. With 1 NMe₂, 1 of the surface's own O has changed site. That state's energy includes this, on which the methods can differ much. With 1 NMe₂, the Zr atom has moved 6.5 Å from its place in the rebuilt surface. NMe₂ is dimethylamide. The whole face can rebuild to a lower form. Its own record lists a doubt.", "r²SCAN+rVV10": 0.78, "HSE06-D3(BJ)": 0.78, "rev-vdW-DF2": 1.0}, {"member": "fluorinated rutile SnO₂(110), with 9.3 F per nm²", "note": "[surface] + HNMe₂ → [Sn with 1 NMe₂] + HF. On the surface one NMe₂ is more a radical than an anion. In the surface with 1 NMe₂ on its Sn atom and 1 F fewer, the gap has all but closed in r²SCAN+rVV10, and the methods can differ much over that. NMe₂ is dimethylamide. HSE06-D3(BJ) is less sure here. Its own record lists a doubt.", "r²SCAN+rVV10": -0.14, "HSE06-D3(BJ)": -0.03, "rev-vdW-DF2": -0.47, "RPBE": 0.08}, {"member": "fluorinated wurtzite ZnO(10-10), with 11.9 F per nm²", "note": "[surface] + HNMe₂ → [Zn with 1 NMe₂] + HF. With 1 NMe₂, 1 of the surface's own O has changed site. That state's energy includes this, on which the methods can differ much. NMe₂ is dimethylamide. The whole face can rebuild to a lower form.", "r²SCAN+rVV10": -0.06, "HSE06-D3(BJ)": 0.05, "rev-vdW-DF2": -0.01, "ωB97M-V": -0.11}, {"member": "fluorinated α-Al₂O₃(0001), with 10.2 F per nm²", "note": "[surface] + HNMe₂ → [Al with 1 NMe₂] + HF. It starts from a rebuilt surface, 0.97 eV below the prepared one in r²SCAN+rVV10, in which the Al atom has moved 5.5 Å and has 3 F and 3 O as neighbours. NMe₂ is dimethylamide. Its own record lists a doubt.", "r²SCAN+rVV10": -0.09, "rev-vdW-DF2": -0.13, "RPBE": 0.35, "ωB97M-V": -0.18}, {"member": "fluorinated α-Al₂O₃(0001), with 15.3 F per nm²", "note": "[surface] + HNMe₂ → [Al with 1 NMe₂] + HF. NMe₂ is dimethylamide. Its own record lists a doubt.", "r²SCAN+rVV10": 2.0, "HSE06-D3(BJ)": 1.82, "rev-vdW-DF2": 1.97, "RPBE": 2.78, "ωB97M-V": 1.87}, {"member": "fluorinated β-Ga₂O₃(010), with 11.6 F per nm²", "note": "[surface] + HNMe₂ → [Ga with 1 NMe₂] + HF. NMe₂ is dimethylamide. The whole face can rebuild to a lower form.", "HSE06-D3(BJ)": -0.57, "rev-vdW-DF2": -0.56, "RPBE": 0.02, "ωB97M-V": -0.54}, {"member": "α-AlF₃(01-12) at its fivefold site", "note": "[surface] + HNMe₂ → [Al with 1 NMe₂] + HF. NMe₂ is dimethylamide. By a learned potential, the surface with 1 NMe₂ on its Al atom and 1 F fewer is metastable by about 0.6 eV.", "r²SCAN+rVV10": 1.22, "HSE06-D3(BJ)": 1.22, "rev-vdW-DF2": 1.16, "RPBE": 1.85, "ωB97M-V": 1.13}, {"member": "α-AlF₃(01-12) at its sixfold site", "note": "[surface] + HNMe₂ → [Al with 1 NMe₂] + HF. NMe₂ is dimethylamide.", "r²SCAN+rVV10": 1.11, "HSE06-D3(BJ)": 1.13, "rev-vdW-DF2": 1.1, "RPBE": 1.73, "ωB97M-V": 1.13}, {"member": "α-AlF₃(01-12) with one added AlF₃ unit", "note": "[surface] + HNMe₂ → [Al with 1 NMe₂] + HF. NMe₂ is dimethylamide.", "HSE06-D3(BJ)": 0.32, "rev-vdW-DF2": 0.32, "RPBE": 0.93, "ωB97M-V": 0.28}, {"member": "α-AlF₃(11-20)", "note": "[surface] + HNMe₂ → [Al with 1 NMe₂] + HF. NMe₂ is dimethylamide.", "r²SCAN+rVV10": 0.68, "rev-vdW-DF2": 0.62, "RPBE": 1.17, "ωB97M-V": 0.6}, {"member": "α-cristobalite SiO₂(101) with 4.9 F per nm²", "note": "[surface] + HNMe₂ → [Si with 1 NMe₂] + HF. NMe₂ is dimethylamide.", "HSE06-D3(BJ)": 0.57, "rev-vdW-DF2": 0.61, "RPBE": 1.0, "ωB97M-V": 0.59}, {"member": "β-PbF₂(111)", "note": "[surface] + HNMe₂ → [Pb with 1 NMe₂] + HF. NMe₂ is dimethylamide. With a first anionic ligand this site rebuilds locally, which in three cases gained only 0.1 to 0.2 eV in r²SCAN+rVV10. The other methods probably differ mostly over that, and not over the exchange. The vacancy rebuilds likewise. The whole face can rebuild to a lower form. Its own record lists a doubt.", "r²SCAN+rVV10": 1.5, "HSE06-D3(BJ)": 1.51, "rev-vdW-DF2": 1.73, "RPBE": 2.34, "ωB97M-V": 1.57}, {"member": "β-Si₃N₄(0001) with 6.0 F and 6.0 NH per nm²", "note": "[surface] + HNMe₂ → [Si with 1 NMe₂] + HF. NMe₂ is dimethylamide. Its own record lists a doubt.", "r²SCAN+rVV10": 0.99, "HSE06-D3(BJ)": 0.85, "rev-vdW-DF2": 0.92, "RPBE": 1.52, "ωB97M-V": 0.86}, {"member": "β-ZrF₄(-111)", "note": "[surface] + HNMe₂ → [Zr with 1 NMe₂] + HF. NMe₂ is dimethylamide.", "r²SCAN+rVV10": 0.79, "HSE06-D3(BJ)": 0.73, "rev-vdW-DF2": 0.77, "RPBE": 1.08, "ωB97M-V": 0.81}, {"member": "β-ZrF₄(100)", "note": "[surface] + HNMe₂ → [Zr with 1 NMe₂] + HF. NMe₂ is dimethylamide.", "r²SCAN+rVV10": 0.62, "HSE06-D3(BJ)": 0.56, "rev-vdW-DF2": 0.64, "RPBE": 1.12, "ωB97M-V": 0.66}, {"member": "β-ZrF₄(100) with one added ZrF₄ unit", "note": "[surface] + HNMe₂ → [Zr with 1 NMe₂] + HF. It starts from a rebuilt surface, 0.06 eV below the prepared one in r²SCAN+rVV10, in which the Zr atom has 6 F as neighbours. HSE06-D3(BJ), rev-vdW-DF2 and above all RPBE put the prepared surface below the rebuilt one, which shifts their values wherever only one side is rebuilt. With 1 NMe₂, the Zr atom has moved 2.2 Å from its place in the rebuilt surface. NMe₂ is dimethylamide.", "r²SCAN+rVV10": 0.55, "ωB97M-V": 0.64}]}, {"quantity": "the energy for the atom to leave with its ligands, in eV", "methods_and_checks": ["A model of a step in thermal atomic layer etching. Materials and reagents are varied systematically, so this pair needn't be a known or workable etch. Each value is the energy of its equation's right side less the left, so a large positive one is a very unfavourable step. What isn't in square brackets is a gas. Each gas is the one written molecule, though some would condense or form dimers, as those of Al and Ga do strongly. Plane-wave PAW DFT, with no zero-point terms. Learned potentials proposed the structures, r²SCAN+rVV10 converged them, and any other method is a single point on those. RPBE has no dispersion term, so can put a state that dispersion binds, as it does a large adsorbed molecule, far too high. This sort missed our check against the temperatures at which chlorosilanes and TiCl₄ begin to etch fluoride powders, which tests only an order. Over 17 cases, the energy of an atom's whole removal from one flat face in r²SCAN+rVV10 put 28 of 38 like pairs (74%) in the measured order, where the mark was 75% and chance gives 50%. Those cases rest on seven slabs, and no other ligand or sort of surface was tested. With two or more ligands on the atom, one search alone can miss a far lower form. "], "members": [{"member": "BaF₂(111)", "note": "[Ba with 1 NMe₂] → [vacancy] + BaF(NMe₂). With 1 NMe₂, a ligand is mainly bonded to a neighbouring Ba atom.", "r²SCAN+rVV10": 5.47, "HSE06-D3(BJ)": 5.42, "rev-vdW-DF2": 4.95, "RPBE": 3.4, "ωB97M-V": 5.7}, {"member": "CaF₂(111)", "note": "[Ca with 1 NMe₂] → [vacancy] + CaF(NMe₂).", "r²SCAN+rVV10": 6.01, "HSE06-D3(BJ)": 5.99, "rev-vdW-DF2": 5.35, "RPBE": 3.75, "ωB97M-V": 6.13}, {"member": "CdF₂(111)", "note": "[Cd with 1 NMe₂] → [vacancy] + CdF(NMe₂). By a learned potential, the surface with 1 NMe₂ on its Cd atom and 1 F fewer is metastable by about 1.3 eV.", "r²SCAN+rVV10": 4.38, "HSE06-D3(BJ)": 3.86, "rev-vdW-DF2": 3.42, "RPBE": 1.59, "ωB97M-V": 4.3}, {"member": "GaF₃(01-12) at its fivefold site", "note": "[Ga with 1 NMe₂] → [vacancy] + GaF₂(NMe₂). In r²SCAN+rVV10 the vacancy can heal by 1.1 eV.", "r²SCAN+rVV10": 4.79, "HSE06-D3(BJ)": 4.18, "rev-vdW-DF2": 3.77, "ωB97M-V": 4.61}, {"member": "GaF₃(01-12) at its sixfold site", "note": "[Ga with 1 NMe₂] → [vacancy] + GaF₂(NMe₂). In r²SCAN+rVV10 the vacancy can heal by 1.0 eV.", "r²SCAN+rVV10": 4.7, "HSE06-D3(BJ)": 4.05, "rev-vdW-DF2": 3.66, "RPBE": 1.45, "ωB97M-V": 4.45}, {"member": "GaF₃(01-12) with one added GaF₃ unit", "note": "[Ga with 1 NMe₂] → [vacancy] + GaF₂(NMe₂). By a learned potential, the surface with 1 NMe₂ on its Ga atom and 1 F fewer is metastable by about 1.0 eV.", "r²SCAN+rVV10": 3.6, "HSE06-D3(BJ)": 3.07, "rev-vdW-DF2": 2.79, "RPBE": 1.03, "ωB97M-V": 3.44}, {"member": "HfF₄(-111)", "note": "[Hf with 1 NMe₂] → [vacancy] + HfF₃(NMe₂). This slab ends otherwise than ZrF₄'s of the same face, with two terminal F on the site for one, so their difference isn't the element's.", "r²SCAN+rVV10": 3.32, "HSE06-D3(BJ)": 3.16, "rev-vdW-DF2": 2.67, "RPBE": 1.14, "ωB97M-V": 3.31}, {"member": "HfF₄(100)", "note": "[Hf with 1 NMe₂] → [vacancy] + HfF₃(NMe₂).", "r²SCAN+rVV10": 4.06, "HSE06-D3(BJ)": 3.64, "rev-vdW-DF2": 3.05, "RPBE": 0.8, "ωB97M-V": 4.09}, {"member": "HfF₄(100) with one added HfF₄ unit", "note": "[Hf with 1 NMe₂] → [vacancy] + HfF₃(NMe₂). It starts from a rebuilt surface, 0.09 eV below the prepared one in r²SCAN+rVV10, in which the Hf atom has 6 F as neighbours. HSE06-D3(BJ), rev-vdW-DF2 and above all RPBE put the prepared surface below the rebuilt one, which shifts their values wherever only one side is rebuilt. With 1 NMe₂, the Hf atom has moved 2.2 Å from its place in the rebuilt surface.", "r²SCAN+rVV10": 2.78, "HSE06-D3(BJ)": 2.39, "rev-vdW-DF2": 2.01, "RPBE": 0.17, "ωB97M-V": 2.75}, {"member": "InF₃(01-12)", "note": "[In with 1 NMe₂] → [vacancy] + InF₂(NMe₂).", "r²SCAN+rVV10": 4.95, "HSE06-D3(BJ)": 4.51, "rev-vdW-DF2": 3.96, "RPBE": 2.12, "ωB97M-V": 4.79}, {"member": "LaF₃(0001)", "note": "[La with 1 NMe₂] → [vacancy] + LaF₂(NMe₂).", "r²SCAN+rVV10": 5.99, "HSE06-D3(BJ)": 5.63, "rev-vdW-DF2": 5.03, "RPBE": 2.33, "ωB97M-V": 6.28}, {"member": "LiF(100)", "note": "[Li with 1 NMe₂] → [vacancy] + Li(NMe₂).", "r²SCAN+rVV10": 2.9, "HSE06-D3(BJ)": 3.11, "rev-vdW-DF2": 2.56, "RPBE": 1.77, "ωB97M-V": 2.86}, {"member": "MgF₂(110)", "note": "[Mg with 1 NMe₂] → [vacancy] + MgF(NMe₂). In r²SCAN+rVV10 the vacancy can heal by 1.0 eV.", "r²SCAN+rVV10": 5.17, "HSE06-D3(BJ)": 4.94, "rev-vdW-DF2": 4.39, "RPBE": 2.87, "ωB97M-V": 4.96}, {"member": "NiF₂(110)", "note": "[Ni with 1 NMe₂] → [vacancy] + NiF(NMe₂). In r²SCAN+rVV10 the vacancy can heal by 0.9 eV. HSE06-D3(BJ) is less sure here.", "r²SCAN+rVV10": 4.34, "HSE06-D3(BJ)": 3.81, "rev-vdW-DF2": 3.09, "RPBE": 1.14, "ωB97M-V": 4.45}, {"member": "ScF₃(100) at its fivefold site", "note": "[Sc with 1 NMe₂] → [vacancy] + ScF₂(NMe₂). By a learned potential, the surface with 1 NMe₂ on its Sc atom and 1 F fewer is metastable by about 0.3 eV. In r²SCAN+rVV10 the vacancy can heal by 0.5 eV. Its own record lists a doubt.", "r²SCAN+rVV10": 5.15, "HSE06-D3(BJ)": 5.54, "rev-vdW-DF2": 4.78, "RPBE": 4.05, "ωB97M-V": 5.29}, {"member": "ScF₃(100) at its sixfold site", "note": "[Sc with 1 NMe₂] → [vacancy] + ScF₂(NMe₂). Its own record lists a doubt.", "r²SCAN+rVV10": 4.68, "HSE06-D3(BJ)": 5.08, "rev-vdW-DF2": 4.35, "RPBE": 3.68, "ωB97M-V": 4.79}, {"member": "SnF₄(001)", "note": "[Sn with 1 NMe₂] → [vacancy] + SnF₃(NMe₂).", "r²SCAN+rVV10": 4.88, "HSE06-D3(BJ)": 4.35, "rev-vdW-DF2": 3.61, "RPBE": 1.42}, {"member": "SrF₂(111)", "note": "[Sr with 1 NMe₂] → [vacancy] + SrF(NMe₂).", "r²SCAN+rVV10": 6.26, "HSE06-D3(BJ)": 6.19, "rev-vdW-DF2": 5.65, "RPBE": 4.1, "ωB97M-V": 6.36}, {"member": "YF₃(010)", "note": "[Y with 1 NMe₂] → [vacancy] + YF₂(NMe₂).", "r²SCAN+rVV10": 6.51, "HSE06-D3(BJ)": 5.94, "rev-vdW-DF2": 5.51, "RPBE": 2.89, "ωB97M-V": 6.64}, {"member": "ZnF₂(110)", "note": "[Zn with 1 NMe₂] → [vacancy] + ZnF(NMe₂). In r²SCAN+rVV10 the vacancy can heal by 0.7 eV.", "r²SCAN+rVV10": 3.63, "HSE06-D3(BJ)": 3.01, "rev-vdW-DF2": 2.71, "RPBE": 0.65, "ωB97M-V": 3.5}, {"member": "amorphous AlF₃", "note": "[Al with 1 NMe₂] → [vacancy] + AlF₂(NMe₂). Its own record lists a doubt.", "r²SCAN+rVV10": 4.32, "HSE06-D3(BJ)": 3.88, "rev-vdW-DF2": 3.61, "RPBE": 1.79, "ωB97M-V": 4.2}, {"member": "amorphous AlOF", "note": "[Al with 1 NMe₂] → [vacancy] + AlF₂(NMe₂). It starts from a rebuilt surface, 0.21 eV below the prepared one in r²SCAN+rVV10, in which the Al atom has 4 F and 2 O as neighbours. An O and an F have also traded sites about 5 Å from that atom, which gives 0.05 eV of that gain. Around the vacancy, 1 of the surface's own O has changed site. That state's energy includes this, on which the methods can differ much. In r²SCAN+rVV10 the vacancy can heal by 0.8 eV. Its own record lists a doubt.", "r²SCAN+rVV10": 5.73, "HSE06-D3(BJ)": 5.47, "rev-vdW-DF2": 4.75, "RPBE": 2.43, "ωB97M-V": 5.65}, {"member": "amorphous Al₂O₃ with 7.2 F per nm²", "note": "[Al with 1 NMe₂] → [vacancy] + AlF₂(NMe₂). With 1 NMe₂, the Al atom has moved 3.0 Å from its site. The whole face can rebuild to a lower form. Its own record lists a doubt.", "r²SCAN+rVV10": 3.63, "HSE06-D3(BJ)": 3.55, "rev-vdW-DF2": 3.26, "RPBE": 2.08, "ωB97M-V": 3.64}, {"member": "amorphous HfF₄", "note": "[Hf with 1 NMe₂] → [vacancy] + HfF₃(NMe₂). Its own record lists a doubt.", "r²SCAN+rVV10": 3.32, "HSE06-D3(BJ)": 3.04, "rev-vdW-DF2": 2.51, "ωB97M-V": 3.38}, {"member": "amorphous HfOF₂", "note": "[Hf with 1 NMe₂] → [vacancy] + HfF₃(NMe₂). It starts from a rebuilt surface, 0.24 eV below the prepared one in r²SCAN+rVV10, in which the Hf atom has moved 2.1 Å and has 6 F and 1 O as neighbours. With 1 NMe₂, 1 of the surface's own F has gone to a new site, and that state's energy includes this, on which the methods can differ much. Its own record lists a doubt.", "r²SCAN+rVV10": 3.75, "HSE06-D3(BJ)": 3.31, "rev-vdW-DF2": 2.85, "RPBE": 0.49, "ωB97M-V": 3.88}, {"member": "amorphous HfO₂ with 6.7 F per nm²", "note": "[Hf with 1 NMe₂] → [vacancy] + HfF₃(NMe₂). It starts from a rebuilt surface, 0.21 eV below the prepared one in r²SCAN+rVV10, in which the Hf atom has 5 F and 1 O as neighbours. An O and an F beside that atom have traded sites. Around the vacancy, 1 of the surface's own O has changed site. That state's energy includes this, on which the methods can differ much. The whole face can rebuild to a lower form. Its own record lists a doubt.", "r²SCAN+rVV10": 4.98, "HSE06-D3(BJ)": 4.79, "rev-vdW-DF2": 4.06, "RPBE": 1.94, "ωB97M-V": 5.18}, {"member": "amorphous ZrF₄", "note": "[Zr with 1 NMe₂] → [vacancy] + ZrF₃(NMe₂). Its own record lists a doubt.", "r²SCAN+rVV10": 3.36, "HSE06-D3(BJ)": 3.14, "rev-vdW-DF2": 2.76, "ωB97M-V": 3.37}, {"member": "fluorinated anatase TiO₂(101), with 10.3 F per nm²", "note": "[Ti with 1 NMe₂] → [vacancy] + TiF₃(NMe₂). Around the vacancy, 1 of the surface's own O has changed site. That state's energy includes this, on which the methods can differ much.", "r²SCAN+rVV10": 3.97, "HSE06-D3(BJ)": 4.06, "rev-vdW-DF2": 3.23, "RPBE": 1.21}, {"member": "fluorinated bixbyite In₂O₃(111), with 3.4 F per nm²", "note": "[In with 1 NMe₂] → [vacancy] + InF₂(NMe₂).", "r²SCAN+rVV10": 6.23, "HSE06-D3(BJ)": 5.84, "rev-vdW-DF2": 5.13, "RPBE": 3.0, "ωB97M-V": 6.3}, {"member": "fluorinated bixbyite Y₂O₃(111), with 3.1 F per nm²", "note": "[Y with 1 NMe₂] → [vacancy] + YF₂(NMe₂).", "r²SCAN+rVV10": 7.93, "HSE06-D3(BJ)": 7.75, "rev-vdW-DF2": 6.99, "RPBE": 4.64, "ωB97M-V": 8.27}, {"member": "fluorinated monoclinic HfO₂(-111), with 18.3 F per nm²", "note": "[Hf with 1 NMe₂] → [vacancy] + HfF₃(NMe₂). It starts from a rebuilt surface, 1.19 eV below the prepared one in r²SCAN+rVV10, in which the Hf atom has already come out onto the surface, 6.3 Å from its site, and has 6 F as neighbours. An O and an F have also traded sites 8 Å from that atom, which gives 0.2 eV of that gain. With 1 NMe₂, 1 of the surface's own O has changed site. That state's energy includes this, on which the methods can differ much. With 1 NMe₂, the Hf atom has moved 6.5 Å from its place in the rebuilt surface. The whole face can rebuild to a lower form. Its own record lists a doubt.", "r²SCAN+rVV10": 3.13, "HSE06-D3(BJ)": 2.76, "rev-vdW-DF2": 2.19, "ωB97M-V": 3.27}, {"member": "fluorinated monoclinic ZrO₂(-111), with 18.0 F per nm²", "note": "[Zr with 1 NMe₂] → [vacancy] + ZrF₃(NMe₂). It starts from a rebuilt surface, 0.85 eV below the prepared one in r²SCAN+rVV10, in which the Zr atom has already come out onto the surface, 6.4 Å from its site, and has 6 F as neighbours. An O and an F have also traded sites 8 Å from that atom, which gives 0.2 eV of that gain. With 1 NMe₂, 1 of the surface's own O has changed site. That state's energy includes this, on which the methods can differ much. With 1 NMe₂, the Zr atom has moved 6.5 Å from its place in the rebuilt surface. The whole face can rebuild to a lower form. Its own record lists a doubt.", "r²SCAN+rVV10": 3.01, "HSE06-D3(BJ)": 2.75, "rev-vdW-DF2": 2.18, "RPBE": -0.5, "ωB97M-V": 3.16}, {"member": "fluorinated rutile SnO₂(110), with 9.3 F per nm²", "note": "[Sn with 1 NMe₂] → [vacancy] + SnF₃(NMe₂). On the surface one NMe₂ is more a radical than an anion. In the surface with 1 NMe₂ on its Sn atom and 1 F fewer, the gap has all but closed in r²SCAN+rVV10, and the methods can differ much over that. HSE06-D3(BJ) is less sure here. Its own record lists a doubt.", "r²SCAN+rVV10": 6.42, "HSE06-D3(BJ)": 6.01, "rev-vdW-DF2": 5.41, "RPBE": 2.98}, {"member": "fluorinated wurtzite ZnO(10-10), with 11.9 F per nm²", "note": "[Zn with 1 NMe₂] → [vacancy] + ZnF(NMe₂). With 1 NMe₂, 1 of the surface's own O has changed site. That state's energy includes this, on which the methods can differ much. Around the vacancy, 1 of the surface's own O has changed site. That state's energy includes this, on which the methods can differ much. The whole face can rebuild to a lower form.", "r²SCAN+rVV10": 3.39, "HSE06-D3(BJ)": 3.09, "rev-vdW-DF2": 2.75, "RPBE": 1.19, "ωB97M-V": 3.37}, {"member": "fluorinated α-Al₂O₃(0001), with 10.2 F per nm²", "note": "[Al with 1 NMe₂] → [vacancy] + AlF₂(NMe₂). It starts from a rebuilt surface, 0.97 eV below the prepared one in r²SCAN+rVV10, in which the Al atom has moved 5.5 Å and has 3 F and 3 O as neighbours. Its own record lists a doubt.", "r²SCAN+rVV10": 5.43, "HSE06-D3(BJ)": 5.37, "rev-vdW-DF2": 4.86, "RPBE": 3.43, "ωB97M-V": 5.35}, {"member": "fluorinated α-Al₂O₃(0001), with 15.3 F per nm²", "note": "[Al with 1 NMe₂] → [vacancy] + AlF₂(NMe₂). Its own record lists a doubt.", "r²SCAN+rVV10": 3.75, "HSE06-D3(BJ)": 3.61, "rev-vdW-DF2": 2.88, "RPBE": 0.59, "ωB97M-V": 3.67}, {"member": "fluorinated β-Ga₂O₃(010), with 11.6 F per nm²", "note": "[Ga with 1 NMe₂] → [vacancy] + GaF₂(NMe₂). In r²SCAN+rVV10 the vacancy can heal by 1.2 eV. The whole face can rebuild to a lower form.", "r²SCAN+rVV10": 5.68, "HSE06-D3(BJ)": 5.11, "rev-vdW-DF2": 4.73, "RPBE": 2.51, "ωB97M-V": 5.66}, {"member": "α-AlF₃(01-12) at its fivefold site", "note": "[Al with 1 NMe₂] → [vacancy] + AlF₂(NMe₂). By a learned potential, the surface with 1 NMe₂ on its Al atom and 1 F fewer is metastable by about 0.6 eV. In r²SCAN+rVV10 the vacancy can heal by 0.7 eV.", "r²SCAN+rVV10": 5.37, "HSE06-D3(BJ)": 4.84, "rev-vdW-DF2": 4.44, "RPBE": 2.31, "ωB97M-V": 5.2}, {"member": "α-AlF₃(01-12) at its sixfold site", "note": "[Al with 1 NMe₂] → [vacancy] + AlF₂(NMe₂). In r²SCAN+rVV10 the vacancy can heal by 0.8 eV.", "r²SCAN+rVV10": 5.54, "HSE06-D3(BJ)": 5.0, "rev-vdW-DF2": 4.56, "RPBE": 2.52, "ωB97M-V": 5.26}, {"member": "α-AlF₃(01-12) with one added AlF₃ unit", "note": "[Al with 1 NMe₂] → [vacancy] + AlF₂(NMe₂).", "r²SCAN+rVV10": 4.04, "HSE06-D3(BJ)": 3.71, "rev-vdW-DF2": 3.37, "RPBE": 1.8, "ωB97M-V": 3.91}, {"member": "α-AlF₃(11-20)", "note": "[Al with 1 NMe₂] → [vacancy] + AlF₂(NMe₂). In r²SCAN+rVV10 the vacancy can heal by 0.9 eV.", "r²SCAN+rVV10": 4.5, "HSE06-D3(BJ)": 4.1, "rev-vdW-DF2": 3.75, "RPBE": 1.98, "ωB97M-V": 4.32}, {"member": "β-PbF₂(111)", "note": "[Pb with 1 NMe₂] → [vacancy] + PbF(NMe₂). With a first anionic ligand this site rebuilds locally, which in three cases gained only 0.1 to 0.2 eV in r²SCAN+rVV10. The other methods probably differ mostly over that, and not over the exchange. The vacancy rebuilds likewise. The whole face can rebuild to a lower form. Its own record lists a doubt.", "r²SCAN+rVV10": 2.04, "HSE06-D3(BJ)": 2.35, "rev-vdW-DF2": 2.23, "RPBE": 1.4, "ωB97M-V": 2.07}, {"member": "β-ZrF₄(-111)", "note": "[Zr with 1 NMe₂] → [vacancy] + ZrF₃(NMe₂).", "r²SCAN+rVV10": 3.08, "HSE06-D3(BJ)": 2.75, "rev-vdW-DF2": 2.34, "RPBE": 0.65, "ωB97M-V": 3.07}, {"member": "β-ZrF₄(100)", "note": "[Zr with 1 NMe₂] → [vacancy] + ZrF₃(NMe₂).", "r²SCAN+rVV10": 3.95, "HSE06-D3(BJ)": 3.6, "rev-vdW-DF2": 3.01, "RPBE": 0.73, "ωB97M-V": 3.97}, {"member": "β-ZrF₄(100) with one added ZrF₄ unit", "note": "[Zr with 1 NMe₂] → [vacancy] + ZrF₃(NMe₂). It starts from a rebuilt surface, 0.06 eV below the prepared one in r²SCAN+rVV10, in which the Zr atom has 6 F as neighbours. HSE06-D3(BJ), rev-vdW-DF2 and above all RPBE put the prepared surface below the rebuilt one, which shifts their values wherever only one side is rebuilt. With 1 NMe₂, the Zr atom has moved 2.2 Å from its place in the rebuilt surface.", "r²SCAN+rVV10": 2.68, "HSE06-D3(BJ)": 2.33, "rev-vdW-DF2": 1.97, "RPBE": 0.11}]}, {"quantity": "the energy of the whole removal from this site, in eV", "methods_and_checks": ["A model of a step in thermal atomic layer etching. Materials and reagents are varied systematically, so this pair needn't be a known or workable etch. Each value is the energy of its equation's right side less the left, so a large positive one is a very unfavourable step. What isn't in square brackets is a gas. Each gas is the one written molecule, though some would condense or form dimers, as those of Al and Ga do strongly. Plane-wave PAW DFT, with no zero-point terms. Learned potentials proposed the structures, r²SCAN+rVV10 converged them, and any other method is a single point on those. RPBE has no dispersion term, so can put a state that dispersion binds, as it does a large adsorbed molecule, far too high. This sort missed our check against the temperatures at which chlorosilanes and TiCl₄ begin to etch fluoride powders, which tests only an order. Over 17 cases, the energy of an atom's whole removal from one flat face in r²SCAN+rVV10 put 28 of 38 like pairs (74%) in the measured order, where the mark was 75% and chance gives 50%. Those cases rest on seven slabs, and no other ligand or sort of surface was tested. With two or more ligands on the atom, one search alone can miss a far lower form. "], "members": [{"member": "BaF₂(111)", "note": "[surface] + HNMe₂ → [vacancy] + BaF(NMe₂) + HF.", "r²SCAN+rVV10": 7.69, "HSE06-D3(BJ)": 7.5, "rev-vdW-DF2": 7.14, "RPBE": 6.0, "ωB97M-V": 7.92}, {"member": "CaF₂(111)", "note": "[surface] + HNMe₂ → [vacancy] + CaF(NMe₂) + HF.", "r²SCAN+rVV10": 8.21, "HSE06-D3(BJ)": 8.06, "rev-vdW-DF2": 7.54, "RPBE": 6.41, "ωB97M-V": 8.34}, {"member": "CdF₂(111)", "note": "[surface] + HNMe₂ → [vacancy] + CdF(NMe₂) + HF.", "r²SCAN+rVV10": 5.37, "HSE06-D3(BJ)": 4.76, "rev-vdW-DF2": 4.29, "RPBE": 3.05, "ωB97M-V": 5.35}, {"member": "GaF₃(01-12) at its fivefold site", "note": "[surface] + HNMe₂ → [vacancy] + GaF₂(NMe₂) + HF. In r²SCAN+rVV10 the vacancy can heal by 1.1 eV.", "r²SCAN+rVV10": 4.99, "HSE06-D3(BJ)": 4.42, "rev-vdW-DF2": 3.92, "RPBE": 2.6, "ωB97M-V": 4.76}, {"member": "GaF₃(01-12) at its sixfold site", "note": "[surface] + HNMe₂ → [vacancy] + GaF₂(NMe₂) + HF. In r²SCAN+rVV10 the vacancy can heal by 1.0 eV.", "r²SCAN+rVV10": 4.9, "HSE06-D3(BJ)": 4.3, "rev-vdW-DF2": 3.81, "RPBE": 2.38, "ωB97M-V": 4.6}, {"member": "GaF₃(01-12) with one added GaF₃ unit", "note": "[surface] + HNMe₂ → [vacancy] + GaF₂(NMe₂) + HF.", "r²SCAN+rVV10": 3.23, "HSE06-D3(BJ)": 2.68, "rev-vdW-DF2": 2.34, "RPBE": 1.27, "ωB97M-V": 3.01}, {"member": "HfF₄(-111)", "note": "[surface] + HNMe₂ → [vacancy] + HfF₃(NMe₂) + HF. This slab ends otherwise than ZrF₄'s of the same face, with two terminal F on the site for one, so their difference isn't the element's.", "r²SCAN+rVV10": 4.06, "HSE06-D3(BJ)": 3.83, "rev-vdW-DF2": 3.4, "RPBE": 2.33, "ωB97M-V": 4.05}, {"member": "HfF₄(100)", "note": "[surface] + HNMe₂ → [vacancy] + HfF₃(NMe₂) + HF.", "r²SCAN+rVV10": 4.75, "HSE06-D3(BJ)": 4.27, "rev-vdW-DF2": 3.75, "RPBE": 1.98, "ωB97M-V": 4.78}, {"member": "HfF₄(100) with one added HfF₄ unit", "note": "[surface] + HNMe₂ → [vacancy] + HfF₃(NMe₂) + HF. It starts from a rebuilt surface, 0.09 eV below the prepared one in r²SCAN+rVV10, in which the Hf atom has 6 F as neighbours. HSE06-D3(BJ), rev-vdW-DF2 and above all RPBE put the prepared surface below the rebuilt one, which shifts their values wherever only one side is rebuilt.", "r²SCAN+rVV10": 3.31, "HSE06-D3(BJ)": 2.65, "rev-vdW-DF2": 2.32, "ωB97M-V": 3.36}, {"member": "InF₃(01-12)", "note": "[surface] + HNMe₂ → [vacancy] + InF₂(NMe₂) + HF.", "r²SCAN+rVV10": 5.24, "HSE06-D3(BJ)": 4.73, "rev-vdW-DF2": 4.15, "RPBE": 2.94, "ωB97M-V": 5.05}, {"member": "LaF₃(0001)", "note": "[surface] + HNMe₂ → [vacancy] + LaF₂(NMe₂) + HF.", "r²SCAN+rVV10": 7.8, "HSE06-D3(BJ)": 7.3, "rev-vdW-DF2": 6.77, "RPBE": 4.57, "ωB97M-V": 8.03}, {"member": "LiF(100)", "note": "[surface] + HNMe₂ → [vacancy] + Li(NMe₂) + HF.", "r²SCAN+rVV10": 5.89, "HSE06-D3(BJ)": 5.89, "rev-vdW-DF2": 5.46, "RPBE": 4.93, "ωB97M-V": 5.8}, {"member": "MgF₂(110)", "note": "[surface] + HNMe₂ → [vacancy] + MgF(NMe₂) + HF. In r²SCAN+rVV10 the vacancy can heal by 1.0 eV.", "r²SCAN+rVV10": 7.66, "HSE06-D3(BJ)": 7.33, "rev-vdW-DF2": 6.82, "RPBE": 5.8, "ωB97M-V": 7.38}, {"member": "NiF₂(110)", "note": "[surface] + HNMe₂ → [vacancy] + NiF(NMe₂) + HF. In r²SCAN+rVV10 the vacancy can heal by 0.9 eV. HSE06-D3(BJ) is less sure here.", "r²SCAN+rVV10": 5.63, "HSE06-D3(BJ)": 5.29, "rev-vdW-DF2": 3.96, "RPBE": 2.73, "ωB97M-V": 5.84}, {"member": "ScF₃(100) at its fivefold site", "note": "[surface] + HNMe₂ → [vacancy] + ScF₂(NMe₂) + HF. In r²SCAN+rVV10 the vacancy can heal by 0.5 eV. Its own record lists a doubt.", "r²SCAN+rVV10": 6.26, "HSE06-D3(BJ)": 6.69, "rev-vdW-DF2": 5.94, "RPBE": 5.8, "ωB97M-V": 6.33}, {"member": "ScF₃(100) at its sixfold site", "note": "[surface] + HNMe₂ → [vacancy] + ScF₂(NMe₂) + HF. Its own record lists a doubt.", "r²SCAN+rVV10": 5.79, "HSE06-D3(BJ)": 6.24, "rev-vdW-DF2": 5.5, "RPBE": 5.42, "ωB97M-V": 5.83}, {"member": "SnF₄(001)", "note": "[surface] + HNMe₂ → [vacancy] + SnF₃(NMe₂) + HF.", "r²SCAN+rVV10": 4.89, "HSE06-D3(BJ)": 4.29, "rev-vdW-DF2": 3.53, "RPBE": 1.86, "ωB97M-V": 4.58}, {"member": "SrF₂(111)", "note": "[surface] + HNMe₂ → [vacancy] + SrF(NMe₂) + HF.", "r²SCAN+rVV10": 8.48, "HSE06-D3(BJ)": 8.28, "rev-vdW-DF2": 7.86, "RPBE": 6.74, "ωB97M-V": 8.58}, {"member": "YF₃(010)", "note": "[surface] + HNMe₂ → [vacancy] + YF₂(NMe₂) + HF.", "r²SCAN+rVV10": 7.95, "HSE06-D3(BJ)": 7.29, "rev-vdW-DF2": 6.93, "RPBE": 4.91, "ωB97M-V": 8.07}, {"member": "ZnF₂(110)", "note": "[surface] + HNMe₂ → [vacancy] + ZnF(NMe₂) + HF. In r²SCAN+rVV10 the vacancy can heal by 0.7 eV.", "r²SCAN+rVV10": 4.6, "HSE06-D3(BJ)": 4.14, "rev-vdW-DF2": 3.61, "RPBE": 2.44, "ωB97M-V": 4.44}, {"member": "amorphous AlF₃", "note": "[surface] + HNMe₂ → [vacancy] + AlF₂(NMe₂) + HF. Its own record lists a doubt.", "r²SCAN+rVV10": 5.28, "HSE06-D3(BJ)": 4.76, "rev-vdW-DF2": 4.53, "RPBE": 3.35, "ωB97M-V": 5.06}, {"member": "amorphous AlOF", "note": "[surface] + HNMe₂ → [vacancy] + AlF₂(NMe₂) + HF. It starts from a rebuilt surface, 0.21 eV below the prepared one in r²SCAN+rVV10, in which the Al atom has 4 F and 2 O as neighbours. An O and an F have also traded sites about 5 Å from that atom, which gives 0.05 eV of that gain. Around the vacancy, 1 of the surface's own O has changed site. That state's energy includes this, on which the methods can differ much. In r²SCAN+rVV10 the vacancy can heal by 0.8 eV. Its own record lists a doubt.", "r²SCAN+rVV10": 6.46, "HSE06-D3(BJ)": 6.07, "rev-vdW-DF2": 5.43, "RPBE": 3.72, "ωB97M-V": 6.28}, {"member": "amorphous Al₂O₃ with 7.2 F per nm²", "note": "[surface] + HNMe₂ → [vacancy] + AlF₂(NMe₂) + HF. The whole face can rebuild to a lower form. Its own record lists a doubt.", "r²SCAN+rVV10": 4.21, "HSE06-D3(BJ)": 4.04, "rev-vdW-DF2": 3.6, "RPBE": 2.67, "ωB97M-V": 4.02}, {"member": "amorphous HfF₄", "note": "[surface] + HNMe₂ → [vacancy] + HfF₃(NMe₂) + HF. Its own record lists a doubt.", "r²SCAN+rVV10": 4.1, "HSE06-D3(BJ)": 3.76, "rev-vdW-DF2": 3.28, "RPBE": 1.88, "ωB97M-V": 4.15}, {"member": "amorphous HfOF₂", "note": "[surface] + HNMe₂ → [vacancy] + HfF₃(NMe₂) + HF. It starts from a rebuilt surface, 0.24 eV below the prepared one in r²SCAN+rVV10, in which the Hf atom has moved 2.1 Å and has 6 F and 1 O as neighbours. Its own record lists a doubt.", "r²SCAN+rVV10": 4.29, "HSE06-D3(BJ)": 3.68, "rev-vdW-DF2": 3.3, "ωB97M-V": 4.38}, {"member": "amorphous HfO₂ with 6.7 F per nm²", "note": "[surface] + HNMe₂ → [vacancy] + HfF₃(NMe₂) + HF. It starts from a rebuilt surface, 0.21 eV below the prepared one in r²SCAN+rVV10, in which the Hf atom has 5 F and 1 O as neighbours. An O and an F beside that atom have traded sites. Around the vacancy, 1 of the surface's own O has changed site. That state's energy includes this, on which the methods can differ much. The whole face can rebuild to a lower form. Its own record lists a doubt.", "r²SCAN+rVV10": 5.63, "HSE06-D3(BJ)": 5.31, "rev-vdW-DF2": 4.69, "RPBE": 3.14, "ωB97M-V": 5.76}, {"member": "amorphous ZrF₄", "note": "[surface] + HNMe₂ → [vacancy] + ZrF₃(NMe₂) + HF. Its own record lists a doubt.", "r²SCAN+rVV10": 4.1, "HSE06-D3(BJ)": 3.8, "rev-vdW-DF2": 3.48, "ωB97M-V": 4.12}, {"member": "fluorinated anatase TiO₂(101), with 10.3 F per nm²", "note": "[surface] + HNMe₂ → [vacancy] + TiF₃(NMe₂) + HF. Around the vacancy, 1 of the surface's own O has changed site. That state's energy includes this, on which the methods can differ much.", "r²SCAN+rVV10": 4.32, "HSE06-D3(BJ)": 4.28, "rev-vdW-DF2": 3.56, "RPBE": 2.02, "ωB97M-V": 4.3}, {"member": "fluorinated bixbyite In₂O₃(111), with 3.4 F per nm²", "note": "[surface] + HNMe₂ → [vacancy] + InF₂(NMe₂) + HF.", "r²SCAN+rVV10": 7.03, "HSE06-D3(BJ)": 6.49, "rev-vdW-DF2": 5.84, "RPBE": 4.32, "ωB97M-V": 7.05}, {"member": "fluorinated bixbyite Y₂O₃(111), with 3.1 F per nm²", "note": "[surface] + HNMe₂ → [vacancy] + YF₂(NMe₂) + HF.", "r²SCAN+rVV10": 9.95, "HSE06-D3(BJ)": 9.63, "rev-vdW-DF2": 9.0, "RPBE": 7.24, "ωB97M-V": 10.25}, {"member": "fluorinated monoclinic HfO₂(-111), with 18.3 F per nm²", "note": "[surface] + HNMe₂ → [vacancy] + HfF₃(NMe₂) + HF. It starts from a rebuilt surface, 1.19 eV below the prepared one in r²SCAN+rVV10, in which the Hf atom has already come out onto the surface, 6.3 Å from its site, and has 6 F as neighbours. An O and an F have also traded sites 8 Å from that atom, which gives 0.2 eV of that gain. The whole face can rebuild to a lower form. Its own record lists a doubt.", "r²SCAN+rVV10": 3.88, "HSE06-D3(BJ)": 3.63, "rev-vdW-DF2": 3.24, "RPBE": 2.2, "ωB97M-V": 3.96}, {"member": "fluorinated monoclinic ZrO₂(-111), with 18.0 F per nm²", "note": "[surface] + HNMe₂ → [vacancy] + ZrF₃(NMe₂) + HF. It starts from a rebuilt surface, 0.85 eV below the prepared one in r²SCAN+rVV10, in which the Zr atom has already come out onto the surface, 6.4 Å from its site, and has 6 F as neighbours. An O and an F have also traded sites 8 Å from that atom, which gives 0.2 eV of that gain. The whole face can rebuild to a lower form. Its own record lists a doubt.", "r²SCAN+rVV10": 3.79, "HSE06-D3(BJ)": 3.53, "rev-vdW-DF2": 3.18, "RPBE": 2.09, "ωB97M-V": 3.85}, {"member": "fluorinated rutile SnO₂(110), with 9.3 F per nm²", "note": "[surface] + HNMe₂ → [vacancy] + SnF₃(NMe₂) + HF. Its own record lists a doubt.", "r²SCAN+rVV10": 6.28, "HSE06-D3(BJ)": 5.98, "rev-vdW-DF2": 4.94, "RPBE": 3.06, "ωB97M-V": 6.27}, {"member": "fluorinated wurtzite ZnO(10-10), with 11.9 F per nm²", "note": "[surface] + HNMe₂ → [vacancy] + ZnF(NMe₂) + HF. Around the vacancy, 1 of the surface's own O has changed site. That state's energy includes this, on which the methods can differ much. The whole face can rebuild to a lower form.", "r²SCAN+rVV10": 3.33, "HSE06-D3(BJ)": 3.14, "rev-vdW-DF2": 2.73, "RPBE": 2.02, "ωB97M-V": 3.26}, {"member": "fluorinated α-Al₂O₃(0001), with 10.2 F per nm²", "note": "[surface] + HNMe₂ → [vacancy] + AlF₂(NMe₂) + HF. It starts from a rebuilt surface, 0.97 eV below the prepared one in r²SCAN+rVV10, in which the Al atom has moved 5.5 Å and has 3 F and 3 O as neighbours. Its own record lists a doubt.", "r²SCAN+rVV10": 5.35, "HSE06-D3(BJ)": 5.12, "rev-vdW-DF2": 4.73, "RPBE": 3.78, "ωB97M-V": 5.17}, {"member": "fluorinated α-Al₂O₃(0001), with 15.3 F per nm²", "note": "[surface] + HNMe₂ → [vacancy] + AlF₂(NMe₂) + HF. Its own record lists a doubt.", "r²SCAN+rVV10": 5.75, "HSE06-D3(BJ)": 5.43, "rev-vdW-DF2": 4.85, "RPBE": 3.37, "ωB97M-V": 5.53}, {"member": "fluorinated β-Ga₂O₃(010), with 11.6 F per nm²", "note": "[surface] + HNMe₂ → [vacancy] + GaF₂(NMe₂) + HF. In r²SCAN+rVV10 the vacancy can heal by 1.2 eV. The whole face can rebuild to a lower form.", "r²SCAN+rVV10": 5.21, "HSE06-D3(BJ)": 4.54, "rev-vdW-DF2": 4.17, "ωB97M-V": 5.12}, {"member": "α-AlF₃(01-12) at its fivefold site", "note": "[surface] + HNMe₂ → [vacancy] + AlF₂(NMe₂) + HF. In r²SCAN+rVV10 the vacancy can heal by 0.7 eV.", "r²SCAN+rVV10": 6.59, "HSE06-D3(BJ)": 6.06, "rev-vdW-DF2": 5.6, "RPBE": 4.16, "ωB97M-V": 6.33}, {"member": "α-AlF₃(01-12) at its sixfold site", "note": "[surface] + HNMe₂ → [vacancy] + AlF₂(NMe₂) + HF. In r²SCAN+rVV10 the vacancy can heal by 0.8 eV.", "r²SCAN+rVV10": 6.65, "HSE06-D3(BJ)": 6.13, "rev-vdW-DF2": 5.66, "RPBE": 4.24, "ωB97M-V": 6.39}, {"member": "α-AlF₃(01-12) with one added AlF₃ unit", "note": "[surface] + HNMe₂ → [vacancy] + AlF₂(NMe₂) + HF.", "r²SCAN+rVV10": 4.4, "HSE06-D3(BJ)": 4.02, "rev-vdW-DF2": 3.7, "RPBE": 2.74, "ωB97M-V": 4.18}, {"member": "α-AlF₃(11-20)", "note": "[surface] + HNMe₂ → [vacancy] + AlF₂(NMe₂) + HF. In r²SCAN+rVV10 the vacancy can heal by 0.9 eV.", "r²SCAN+rVV10": 5.17, "HSE06-D3(BJ)": 4.74, "rev-vdW-DF2": 4.37, "RPBE": 3.16, "ωB97M-V": 4.92}, {"member": "β-PbF₂(111)", "note": "[surface] + HNMe₂ → [vacancy] + PbF(NMe₂) + HF. With a first anionic ligand this site rebuilds locally, which in three cases gained only 0.1 to 0.2 eV in r²SCAN+rVV10. The other methods probably differ mostly over that, and not over the exchange. The vacancy rebuilds likewise. The whole face can rebuild to a lower form. Its own record lists a doubt.", "r²SCAN+rVV10": 3.53, "HSE06-D3(BJ)": 3.86, "rev-vdW-DF2": 3.96, "RPBE": 3.74, "ωB97M-V": 3.64}, {"member": "β-ZrF₄(-111)", "note": "[surface] + HNMe₂ → [vacancy] + ZrF₃(NMe₂) + HF.", "r²SCAN+rVV10": 3.87, "HSE06-D3(BJ)": 3.48, "rev-vdW-DF2": 3.11, "RPBE": 1.72, "ωB97M-V": 3.89}, {"member": "β-ZrF₄(100)", "note": "[surface] + HNMe₂ → [vacancy] + ZrF₃(NMe₂) + HF.", "r²SCAN+rVV10": 4.58, "HSE06-D3(BJ)": 4.16, "rev-vdW-DF2": 3.65, "RPBE": 1.85, "ωB97M-V": 4.64}, {"member": "β-ZrF₄(100) with one added ZrF₄ unit", "note": "[surface] + HNMe₂ → [vacancy] + ZrF₃(NMe₂) + HF. It starts from a rebuilt surface, 0.06 eV below the prepared one in r²SCAN+rVV10, in which the Zr atom has 6 F as neighbours. HSE06-D3(BJ), rev-vdW-DF2 and above all RPBE put the prepared surface below the rebuilt one, which shifts their values wherever only one side is rebuilt.", "r²SCAN+rVV10": 3.23, "HSE06-D3(BJ)": 2.6, "rev-vdW-DF2": 2.3, "ωB97M-V": 3.26}]}, {"quantity": "the energy of the whole removal from the bulk crystal, in eV", "methods_and_checks": ["A model of a step in thermal atomic layer etching. Materials and reagents are varied systematically, so this pair needn't be a known or workable etch. Each value is the energy of its equation's right side less the left, so a large positive one is a very unfavourable step. What isn't in square brackets is a gas. Each gas is the one written molecule, though some would condense or form dimers, as those of Al and Ga do strongly. Plane-wave PAW DFT, with no zero-point terms. Learned potentials proposed the structures, r²SCAN+rVV10 converged them, and any other method is a single point on those. RPBE has no dispersion term, so can put a state that dispersion binds, as it does a large adsorbed molecule, far too high. This sort missed our check against the temperatures at which chlorosilanes and TiCl₄ begin to etch fluoride powders, which tests only an order. Over 17 cases, the energy of an atom's whole removal from one flat face in r²SCAN+rVV10 put 28 of 38 like pairs (74%) in the measured order, where the mark was 75% and chance gives 50%. Those cases rest on seven slabs, and no other ligand or sort of surface was tested. With two or more ligands on the atom, one search alone can miss a far lower form. "], "members": [{"member": "BaF₂(111)", "note": "[Ba's share of the crystal] + HNMe₂ → BaF(NMe₂) + HF. It doesn't depend on the face.", "r²SCAN+rVV10": 5.74, "HSE06-D3(BJ)": 5.66, "rev-vdW-DF2": 5.33, "RPBE": 4.48, "ωB97M-V": 5.87}, {"member": "CaF₂(111)", "note": "[Ca's share of the crystal] + HNMe₂ → CaF(NMe₂) + HF. It doesn't depend on the face.", "r²SCAN+rVV10": 6.27, "HSE06-D3(BJ)": 6.18, "rev-vdW-DF2": 5.74, "RPBE": 4.86, "ωB97M-V": 6.28}, {"member": "CdF₂(111)", "note": "[Cd's share of the crystal] + HNMe₂ → CdF(NMe₂) + HF. It doesn't depend on the face.", "r²SCAN+rVV10": 3.89, "HSE06-D3(BJ)": 3.49, "rev-vdW-DF2": 3.04, "RPBE": 2.14, "ωB97M-V": 3.83}, {"member": "GaF₃(01-12) at its fivefold site", "note": "[Ga's share of the crystal] + HNMe₂ → GaF₂(NMe₂) + HF. It doesn't depend on the face.", "r²SCAN+rVV10": 3.16, "HSE06-D3(BJ)": 2.72, "rev-vdW-DF2": 2.4, "RPBE": 1.46, "ωB97M-V": 2.96}, {"member": "GaF₃(01-12) at its sixfold site", "note": "[Ga's share of the crystal] + HNMe₂ → GaF₂(NMe₂) + HF. It doesn't depend on the face.", "r²SCAN+rVV10": 3.16, "HSE06-D3(BJ)": 2.72, "rev-vdW-DF2": 2.4, "RPBE": 1.46, "ωB97M-V": 2.96}, {"member": "GaF₃(01-12) with one added GaF₃ unit", "note": "[Ga's share of the crystal] + HNMe₂ → GaF₂(NMe₂) + HF. It doesn't depend on the face.", "r²SCAN+rVV10": 3.16, "HSE06-D3(BJ)": 2.72, "rev-vdW-DF2": 2.4, "RPBE": 1.46, "ωB97M-V": 2.96}, {"member": "HfF₄(-111)", "note": "[Hf's share of the crystal] + HNMe₂ → HfF₃(NMe₂) + HF. It doesn't depend on the face.", "r²SCAN+rVV10": 3.83, "HSE06-D3(BJ)": 3.42, "rev-vdW-DF2": 3.03, "RPBE": 1.66, "ωB97M-V": 3.87}, {"member": "HfF₄(100)", "note": "[Hf's share of the crystal] + HNMe₂ → HfF₃(NMe₂) + HF. It doesn't depend on the face.", "r²SCAN+rVV10": 3.83, "HSE06-D3(BJ)": 3.42, "rev-vdW-DF2": 3.03, "RPBE": 1.66, "ωB97M-V": 3.87}, {"member": "HfF₄(100) with one added HfF₄ unit", "note": "[Hf's share of the crystal] + HNMe₂ → HfF₃(NMe₂) + HF. It doesn't depend on the face.", "r²SCAN+rVV10": 3.83, "HSE06-D3(BJ)": 3.42, "rev-vdW-DF2": 3.03, "RPBE": 1.66, "ωB97M-V": 3.87}, {"member": "InF₃(01-12)", "note": "[In's share of the crystal] + HNMe₂ → InF₂(NMe₂) + HF. It doesn't depend on the face.", "r²SCAN+rVV10": 4.05, "HSE06-D3(BJ)": 3.65, "rev-vdW-DF2": 3.24, "RPBE": 2.39, "ωB97M-V": 3.88}, {"member": "LaF₃(0001)", "note": "[La's share of the crystal] + HNMe₂ → LaF₂(NMe₂) + HF. It doesn't depend on the face.", "r²SCAN+rVV10": 6.07, "HSE06-D3(BJ)": 5.83, "rev-vdW-DF2": 5.38, "RPBE": 3.91, "ωB97M-V": 6.27}, {"member": "LiF(100)", "note": "[Li's share of the crystal] + HNMe₂ → Li(NMe₂) + HF. It doesn't depend on the face.", "r²SCAN+rVV10": 4.73, "HSE06-D3(BJ)": 4.79, "rev-vdW-DF2": 4.4, "RPBE": 4.01, "ωB97M-V": 4.66}, {"member": "MgF₂(110)", "note": "[Mg's share of the crystal] + HNMe₂ → MgF(NMe₂) + HF. It doesn't depend on the face.", "r²SCAN+rVV10": 5.83, "HSE06-D3(BJ)": 5.61, "rev-vdW-DF2": 5.22, "RPBE": 4.47, "ωB97M-V": 5.61}, {"member": "NiF₂(110)", "note": "[Ni's share of the crystal] + HNMe₂ → NiF(NMe₂) + HF. It doesn't depend on the face.", "r²SCAN+rVV10": 3.67, "HSE06-D3(BJ)": 3.48, "rev-vdW-DF2": 2.44, "RPBE": 1.64, "ωB97M-V": 3.85}, {"member": "ScF₃(100) at its fivefold site", "note": "[Sc's share of the crystal] + HNMe₂ → ScF₂(NMe₂) + HF. It doesn't depend on the face. Its own record lists a doubt.", "r²SCAN+rVV10": 4.98, "HSE06-D3(BJ)": 4.86, "rev-vdW-DF2": 4.43, "RPBE": 3.71, "ωB97M-V": 5.03}, {"member": "ScF₃(100) at its sixfold site", "note": "[Sc's share of the crystal] + HNMe₂ → ScF₂(NMe₂) + HF. It doesn't depend on the face. Its own record lists a doubt.", "r²SCAN+rVV10": 4.98, "HSE06-D3(BJ)": 4.86, "rev-vdW-DF2": 4.43, "RPBE": 3.71, "ωB97M-V": 5.03}, {"member": "SnF₄(001)", "note": "[Sn's share of the crystal] + HNMe₂ → SnF₃(NMe₂) + HF. It doesn't depend on the face.", "r²SCAN+rVV10": 2.46, "HSE06-D3(BJ)": 1.99, "rev-vdW-DF2": 1.72, "ωB97M-V": 2.25}, {"member": "SrF₂(111)", "note": "[Sr's share of the crystal] + HNMe₂ → SrF(NMe₂) + HF. It doesn't depend on the face.", "r²SCAN+rVV10": 6.32, "HSE06-D3(BJ)": 6.21, "rev-vdW-DF2": 5.84, "RPBE": 4.98, "ωB97M-V": 6.34}, {"member": "YF₃(010)", "note": "[Y's share of the crystal] + HNMe₂ → YF₂(NMe₂) + HF. It doesn't depend on the face.", "r²SCAN+rVV10": 6.2, "HSE06-D3(BJ)": 5.82, "rev-vdW-DF2": 5.45, "RPBE": 4.01, "ωB97M-V": 6.23}, {"member": "ZnF₂(110)", "note": "[Zn's share of the crystal] + HNMe₂ → ZnF(NMe₂) + HF. It doesn't depend on the face.", "r²SCAN+rVV10": 3.42, "HSE06-D3(BJ)": 3.12, "rev-vdW-DF2": 2.69, "RPBE": 1.89, "ωB97M-V": 3.31}, {"member": "α-AlF₃(01-12) at its fivefold site", "note": "[Al's share of the crystal] + HNMe₂ → AlF₂(NMe₂) + HF. It doesn't depend on the face.", "r²SCAN+rVV10": 4.32, "HSE06-D3(BJ)": 3.97, "rev-vdW-DF2": 3.67, "RPBE": 2.73, "ωB97M-V": 4.12}, {"member": "α-AlF₃(01-12) at its sixfold site", "note": "[Al's share of the crystal] + HNMe₂ → AlF₂(NMe₂) + HF. It doesn't depend on the face.", "r²SCAN+rVV10": 4.32, "HSE06-D3(BJ)": 3.97, "rev-vdW-DF2": 3.67, "RPBE": 2.73, "ωB97M-V": 4.12}, {"member": "α-AlF₃(01-12) with one added AlF₃ unit", "note": "[Al's share of the crystal] + HNMe₂ → AlF₂(NMe₂) + HF. It doesn't depend on the face.", "r²SCAN+rVV10": 4.32, "HSE06-D3(BJ)": 3.97, "rev-vdW-DF2": 3.67, "RPBE": 2.73, "ωB97M-V": 4.12}, {"member": "α-AlF₃(11-20)", "note": "[Al's share of the crystal] + HNMe₂ → AlF₂(NMe₂) + HF. It doesn't depend on the face.", "r²SCAN+rVV10": 4.32, "HSE06-D3(BJ)": 3.97, "rev-vdW-DF2": 3.67, "RPBE": 2.73, "ωB97M-V": 4.12}, {"member": "β-PbF₂(111)", "note": "[Pb's share of the crystal] + HNMe₂ → PbF(NMe₂) + HF. It doesn't depend on the face. Its own record lists a doubt.", "r²SCAN+rVV10": 3.27, "HSE06-D3(BJ)": 3.12, "rev-vdW-DF2": 2.93, "RPBE": 2.21, "ωB97M-V": 3.27}, {"member": "β-ZrF₄(-111)", "note": "[Zr's share of the crystal] + HNMe₂ → ZrF₃(NMe₂) + HF. It doesn't depend on the face.", "r²SCAN+rVV10": 3.72, "HSE06-D3(BJ)": 3.35, "rev-vdW-DF2": 2.97, "RPBE": 1.57, "ωB97M-V": 3.77}, {"member": "β-ZrF₄(100)", "note": "[Zr's share of the crystal] + HNMe₂ → ZrF₃(NMe₂) + HF. It doesn't depend on the face.", "r²SCAN+rVV10": 3.72, "HSE06-D3(BJ)": 3.35, "rev-vdW-DF2": 2.97, "RPBE": 1.57, "ωB97M-V": 3.77}, {"member": "β-ZrF₄(100) with one added ZrF₄ unit", "note": "[Zr's share of the crystal] + HNMe₂ → ZrF₃(NMe₂) + HF. It doesn't depend on the face.", "r²SCAN+rVV10": 3.72, "HSE06-D3(BJ)": 3.35, "rev-vdW-DF2": 2.97, "RPBE": 1.57, "ωB97M-V": 3.77}]}, {"quantity": "the energy to take up the last ligand from another reagent, in eV", "methods_and_checks": ["A model of a step in thermal atomic layer etching. Materials and reagents are varied systematically, so this pair needn't be a known or workable etch. Each value is the energy of its equation's right side less the left, so a large positive one is a very unfavourable step. What isn't in square brackets is a gas. Each gas is the one written molecule, though some would condense or form dimers, as those of Al and Ga do strongly. Plane-wave PAW DFT, with no zero-point terms. Learned potentials proposed the structures, r²SCAN+rVV10 converged them, and any other method is a single point on those. RPBE has no dispersion term, so can put a state that dispersion binds, as it does a large adsorbed molecule, far too high. This sort missed our check against the temperatures at which chlorosilanes and TiCl₄ begin to etch fluoride powders, which tests only an order. Over 17 cases, the energy of an atom's whole removal from one flat face in r²SCAN+rVV10 put 28 of 38 like pairs (74%) in the measured order, where the mark was 75% and chance gives 50%. Those cases rest on seven slabs, and no other ligand or sort of surface was tested. With two or more ligands on the atom, one search alone can miss a far lower form. "], "members": [{"member": "BaF₂(111)", "note": "[surface] + Ga(NMe₂)₃ → [Ba with 1 NMe₂] + GaF(NMe₂)₂. With 1 NMe₂, a ligand is mainly bonded to a neighbouring Ba atom.", "r²SCAN+rVV10": 1.49, "HSE06-D3(BJ)": 1.41, "rev-vdW-DF2": 1.5, "RPBE": 1.68, "ωB97M-V": 1.52}, {"member": "CaF₂(111)", "note": "[surface] + Ga(NMe₂)₃ → [Ca with 1 NMe₂] + GaF(NMe₂)₂.", "r²SCAN+rVV10": 1.46, "rev-vdW-DF2": 1.5, "RPBE": 1.75, "ωB97M-V": 1.52}, {"member": "CdF₂(111)", "note": "[surface] + Ga(NMe₂)₃ → [Cd with 1 NMe₂] + GaF(NMe₂)₂. By a learned potential, the surface with 1 NMe₂ on its Cd atom and 1 F fewer is metastable by about 1.3 eV.", "rev-vdW-DF2": 0.17, "RPBE": 0.55, "ωB97M-V": 0.35}, {"member": "GaF₃(01-12) at its fivefold site", "note": "[surface] + Ga(NMe₂)₃ → [Ga with 1 NMe₂] + GaF(NMe₂)₂.", "r²SCAN+rVV10": -0.54, "HSE06-D3(BJ)": -0.44, "rev-vdW-DF2": -0.54, "RPBE": 0.02, "ωB97M-V": -0.55}, {"member": "GaF₃(01-12) at its sixfold site", "note": "[surface] + Ga(NMe₂)₃ → [Ga with 1 NMe₂] + GaF(NMe₂)₂.", "r²SCAN+rVV10": -0.54, "HSE06-D3(BJ)": -0.44, "rev-vdW-DF2": -0.54, "RPBE": 0.02, "ωB97M-V": -0.55}, {"member": "GaF₃(01-12) with one added GaF₃ unit", "note": "[surface] + Ga(NMe₂)₃ → [Ga with 1 NMe₂] + GaF(NMe₂)₂. By a learned potential, the surface with 1 NMe₂ on its Ga atom and 1 F fewer is metastable by about 1.0 eV.", "r²SCAN+rVV10": -1.1, "HSE06-D3(BJ)": -1.07, "rev-vdW-DF2": -1.14, "RPBE": -0.68, "ωB97M-V": -1.12}, {"member": "GaN(0001), with three F for every four top Ga atoms", "note": "[surface] + Ga(NMe₂)₃ → [Ga with 1 NMe₂] + GaF(NMe₂)₂. With 1 NMe₂, 5 of the surface's own F have gone to new sites, and that state's energy includes this, on which the methods can differ much. Its own record lists a doubt.", "r²SCAN+rVV10": -0.81, "HSE06-D3(BJ)": -0.95, "rev-vdW-DF2": -0.79, "RPBE": -0.4, "ωB97M-V": -0.78}, {"member": "HfF₄(-111)", "note": "[surface] + Ga(NMe₂)₃ → [Hf with 1 NMe₂] + GaF(NMe₂)₂. This slab ends otherwise than ZrF₄'s of the same face, with two terminal F on the site for one, so their difference isn't the element's.", "r²SCAN+rVV10": 0.01, "HSE06-D3(BJ)": -0.01, "rev-vdW-DF2": 0.04, "RPBE": 0.29, "ωB97M-V": 0.04}, {"member": "HfF₄(100)", "note": "[surface] + Ga(NMe₂)₃ → [Hf with 1 NMe₂] + GaF(NMe₂)₂.", "r²SCAN+rVV10": -0.05, "HSE06-D3(BJ)": -0.06, "rev-vdW-DF2": 0.01, "RPBE": 0.26, "ωB97M-V": -0.01}, {"member": "HfF₄(100) with one added HfF₄ unit", "note": "[surface] + Ga(NMe₂)₃ → [Hf with 1 NMe₂] + GaF(NMe₂)₂. It starts from a rebuilt surface, 0.09 eV below the prepared one in r²SCAN+rVV10, in which the Hf atom has 6 F as neighbours. HSE06-D3(BJ), rev-vdW-DF2 and above all RPBE put the prepared surface below the rebuilt one, which shifts their values wherever only one side is rebuilt. With 1 NMe₂, the Hf atom has moved 2.2 Å from its place in the rebuilt surface.", "ωB97M-V": -0.08}, {"member": "InF₃(01-12)", "note": "[surface] + Ga(NMe₂)₃ → [In with 1 NMe₂] + GaF(NMe₂)₂.", "r²SCAN+rVV10": -0.45, "HSE06-D3(BJ)": -0.47, "rev-vdW-DF2": -0.51, "RPBE": -0.1, "ωB97M-V": -0.44}, {"member": "LaF₃(0001)", "note": "[surface] + Ga(NMe₂)₃ → [La with 1 NMe₂] + GaF(NMe₂)₂.", "r²SCAN+rVV10": 1.08, "HSE06-D3(BJ)": 0.99, "rev-vdW-DF2": 1.05, "RPBE": 1.33, "ωB97M-V": 1.05}, {"member": "LiF(100)", "note": "[surface] + Ga(NMe₂)₃ → [Li with 1 NMe₂] + GaF(NMe₂)₂.", "r²SCAN+rVV10": 2.25, "HSE06-D3(BJ)": 2.1, "rev-vdW-DF2": 2.21, "RPBE": 2.25, "ωB97M-V": 2.24}, {"member": "MgF₂(110)", "note": "[surface] + Ga(NMe₂)₃ → [Mg with 1 NMe₂] + GaF(NMe₂)₂.", "r²SCAN+rVV10": 1.76, "HSE06-D3(BJ)": 1.7, "rev-vdW-DF2": 1.74, "RPBE": 2.02, "ωB97M-V": 1.72}, {"member": "NiF₂(110)", "note": "[surface] + Ga(NMe₂)₃ → [Ni with 1 NMe₂] + GaF(NMe₂)₂. HSE06-D3(BJ) is less sure here.", "r²SCAN+rVV10": 0.56, "HSE06-D3(BJ)": 0.8, "rev-vdW-DF2": 0.18, "RPBE": 0.68}, {"member": "ScF₃(100) at its fivefold site", "note": "[surface] + Ga(NMe₂)₃ → [Sc with 1 NMe₂] + GaF(NMe₂)₂. By a learned potential, the surface with 1 NMe₂ on its Sc atom and 1 F fewer is metastable by about 0.3 eV. Its own record lists a doubt.", "HSE06-D3(BJ)": 0.47, "rev-vdW-DF2": 0.47, "ωB97M-V": 0.35}, {"member": "ScF₃(100) at its sixfold site", "note": "[surface] + Ga(NMe₂)₃ → [Sc with 1 NMe₂] + GaF(NMe₂)₂. Its own record lists a doubt.", "HSE06-D3(BJ)": 0.47, "rev-vdW-DF2": 0.46, "ωB97M-V": 0.35}, {"member": "SnF₄(001)", "note": "[surface] + Ga(NMe₂)₃ → [Sn with 1 NMe₂] + GaF(NMe₂)₂.", "r²SCAN+rVV10": -0.72, "HSE06-D3(BJ)": -0.74, "rev-vdW-DF2": -0.77, "RPBE": -0.47}, {"member": "SrF₂(111)", "note": "[surface] + Ga(NMe₂)₃ → [Sr with 1 NMe₂] + GaF(NMe₂)₂.", "r²SCAN+rVV10": 1.49, "HSE06-D3(BJ)": 1.41, "rev-vdW-DF2": 1.52, "RPBE": 1.73, "ωB97M-V": 1.52}, {"member": "YF₃(010)", "note": "[surface] + Ga(NMe₂)₃ → [Y with 1 NMe₂] + GaF(NMe₂)₂.", "r²SCAN+rVV10": 0.7, "HSE06-D3(BJ)": 0.67, "rev-vdW-DF2": 0.73, "RPBE": 1.11, "ωB97M-V": 0.73}, {"member": "ZnF₂(110)", "note": "[surface] + Ga(NMe₂)₃ → [Zn with 1 NMe₂] + GaF(NMe₂)₂.", "r²SCAN+rVV10": 0.23, "HSE06-D3(BJ)": 0.44, "ωB97M-V": 0.24}, {"member": "amorphous AlF₃", "note": "[surface] + Ga(NMe₂)₃ → [Al with 1 NMe₂] + GaF(NMe₂)₂. Its own record lists a doubt.", "r²SCAN+rVV10": 0.23, "HSE06-D3(BJ)": 0.2, "RPBE": 0.65, "ωB97M-V": 0.17}, {"member": "amorphous AlOF", "note": "[surface] + Ga(NMe₂)₃ → [Al with 1 NMe₂] + GaF(NMe₂)₂. It starts from a rebuilt surface, 0.21 eV below the prepared one in r²SCAN+rVV10, in which the Al atom has 4 F and 2 O as neighbours. An O and an F have also traded sites about 5 Å from that atom, which gives 0.05 eV of that gain. Its own record lists a doubt.", "r²SCAN+rVV10": -0.01, "HSE06-D3(BJ)": -0.08, "rev-vdW-DF2": -0.01, "RPBE": 0.38, "ωB97M-V": -0.07}, {"member": "amorphous Al₂O₃ with 7.2 F per nm²", "note": "[surface] + Ga(NMe₂)₃ → [Al with 1 NMe₂] + GaF(NMe₂)₂. With 1 NMe₂, the Al atom has moved 3.0 Å from its site. The whole face can rebuild to a lower form. Its own record lists a doubt.", "r²SCAN+rVV10": -0.15, "HSE06-D3(BJ)": -0.19, "rev-vdW-DF2": -0.35, "RPBE": -0.32, "ωB97M-V": -0.32}, {"member": "amorphous HfF₄", "note": "[surface] + Ga(NMe₂)₃ → [Hf with 1 NMe₂] + GaF(NMe₂)₂. Its own record lists a doubt.", "r²SCAN+rVV10": 0.04, "HSE06-D3(BJ)": 0.04, "rev-vdW-DF2": 0.08, "RPBE": 0.28, "ωB97M-V": 0.08}, {"member": "amorphous HfOF₂", "note": "[surface] + Ga(NMe₂)₃ → [Hf with 1 NMe₂] + GaF(NMe₂)₂. It starts from a rebuilt surface, 0.24 eV below the prepared one in r²SCAN+rVV10, in which the Hf atom has moved 2.1 Å and has 6 F and 1 O as neighbours. With 1 NMe₂, 1 of the surface's own F has gone to a new site, and that state's energy includes this, on which the methods can differ much. Its own record lists a doubt.", "r²SCAN+rVV10": -0.2, "rev-vdW-DF2": -0.24, "RPBE": -0.01, "ωB97M-V": -0.2}, {"member": "amorphous HfO₂ with 6.7 F per nm²", "note": "[surface] + Ga(NMe₂)₃ → [Hf with 1 NMe₂] + GaF(NMe₂)₂. It starts from a rebuilt surface, 0.21 eV below the prepared one in r²SCAN+rVV10, in which the Hf atom has 5 F and 1 O as neighbours. An O and an F beside that atom have traded sites. The whole face can rebuild to a lower form. Its own record lists a doubt.", "r²SCAN+rVV10": -0.09, "HSE06-D3(BJ)": -0.16, "rev-vdW-DF2": -0.07, "RPBE": 0.29, "ωB97M-V": -0.12}, {"member": "amorphous SiO₂ with 4.1 F per nm²", "note": "[surface] + Ga(NMe₂)₃ → [Si with 1 NMe₂] + GaF(NMe₂)₂. The whole face can rebuild to a lower form. Its own record lists a doubt.", "r²SCAN+rVV10": 0.02, "HSE06-D3(BJ)": -0.05, "rev-vdW-DF2": -0.02, "RPBE": 0.0, "ωB97M-V": -0.03}, {"member": "amorphous ZrF₄", "note": "[surface] + Ga(NMe₂)₃ → [Zr with 1 NMe₂] + GaF(NMe₂)₂. Its own record lists a doubt.", "r²SCAN+rVV10": 0.01, "HSE06-D3(BJ)": -0.03, "rev-vdW-DF2": 0.03, "RPBE": 0.08, "ωB97M-V": 0.05}, {"member": "fluorinated anatase TiO₂(101), with 10.3 F per nm²", "note": "[surface] + Ga(NMe₂)₃ → [Ti with 1 NMe₂] + GaF(NMe₂)₂.", "r²SCAN+rVV10": -0.38, "HSE06-D3(BJ)": -0.45, "rev-vdW-DF2": -0.36, "RPBE": -0.1}, {"member": "fluorinated bixbyite In₂O₃(111), with 3.4 F per nm²", "note": "[surface] + Ga(NMe₂)₃ → [In with 1 NMe₂] + GaF(NMe₂)₂.", "r²SCAN+rVV10": 0.06, "HSE06-D3(BJ)": -0.04, "rev-vdW-DF2": 0.02, "ωB97M-V": 0.05}, {"member": "fluorinated bixbyite Y₂O₃(111), with 3.1 F per nm²", "note": "[surface] + Ga(NMe₂)₃ → [Y with 1 NMe₂] + GaF(NMe₂)₂.", "r²SCAN+rVV10": 1.29, "HSE06-D3(BJ)": 1.2, "rev-vdW-DF2": 1.32, "RPBE": 1.69, "ωB97M-V": 1.29}, {"member": "fluorinated monoclinic HfO₂(-111), with 18.3 F per nm²", "note": "[surface] + Ga(NMe₂)₃ → [Hf with 1 NMe₂] + GaF(NMe₂)₂. It starts from a rebuilt surface, 1.19 eV below the prepared one in r²SCAN+rVV10, in which the Hf atom has already come out onto the surface, 6.3 Å from its site, and has 6 F as neighbours. An O and an F have also traded sites 8 Å from that atom, which gives 0.2 eV of that gain. With 1 NMe₂, 1 of the surface's own O has changed site. That state's energy includes this, on which the methods can differ much. With 1 NMe₂, the Hf atom has moved 6.5 Å from its place in the rebuilt surface. The whole face can rebuild to a lower form. Its own record lists a doubt.", "r²SCAN+rVV10": 0.01, "HSE06-D3(BJ)": 0.18, "rev-vdW-DF2": 0.36, "ωB97M-V": -0.01}, {"member": "fluorinated monoclinic ZrO₂(-111), with 18.0 F per nm²", "note": "[surface] + Ga(NMe₂)₃ → [Zr with 1 NMe₂] + GaF(NMe₂)₂. It starts from a rebuilt surface, 0.85 eV below the prepared one in r²SCAN+rVV10, in which the Zr atom has already come out onto the surface, 6.4 Å from its site, and has 6 F as neighbours. An O and an F have also traded sites 8 Å from that atom, which gives 0.2 eV of that gain. With 1 NMe₂, 1 of the surface's own O has changed site. That state's energy includes this, on which the methods can differ much. With 1 NMe₂, the Zr atom has moved 6.5 Å from its place in the rebuilt surface. The whole face can rebuild to a lower form. Its own record lists a doubt.", "r²SCAN+rVV10": 0.04, "HSE06-D3(BJ)": 0.1, "ωB97M-V": -0.01}, {"member": "fluorinated rutile SnO₂(110), with 9.3 F per nm²", "note": "[surface] + Ga(NMe₂)₃ → [Sn with 1 NMe₂] + GaF(NMe₂)₂. On the surface one NMe₂ is more a radical than an anion. In the surface with 1 NMe₂ on its Sn atom and 1 F fewer, the gap has all but closed in r²SCAN+rVV10, and the methods can differ much over that. HSE06-D3(BJ) is less sure here. Its own record lists a doubt.", "rev-vdW-DF2": -1.16}, {"member": "fluorinated wurtzite ZnO(10-10), with 11.9 F per nm²", "note": "[surface] + Ga(NMe₂)₃ → [Zn with 1 NMe₂] + GaF(NMe₂)₂. With 1 NMe₂, 1 of the surface's own O has changed site. That state's energy includes this, on which the methods can differ much. The whole face can rebuild to a lower form.", "r²SCAN+rVV10": -0.8, "RPBE": -0.08, "ωB97M-V": -0.81}, {"member": "fluorinated α-Al₂O₃(0001), with 10.2 F per nm²", "note": "[surface] + Ga(NMe₂)₃ → [Al with 1 NMe₂] + GaF(NMe₂)₂. It starts from a rebuilt surface, 0.97 eV below the prepared one in r²SCAN+rVV10, in which the Al atom has moved 5.5 Å and has 3 F and 3 O as neighbours. Its own record lists a doubt.", "r²SCAN+rVV10": -0.82, "HSE06-D3(BJ)": -0.93, "rev-vdW-DF2": -0.82, "RPBE": -0.56}, {"member": "fluorinated α-Al₂O₃(0001), with 15.3 F per nm²", "note": "[surface] + Ga(NMe₂)₃ → [Al with 1 NMe₂] + GaF(NMe₂)₂. Its own record lists a doubt.", "r²SCAN+rVV10": 1.27, "HSE06-D3(BJ)": 1.14, "rev-vdW-DF2": 1.28, "RPBE": 1.87, "ωB97M-V": 1.17}, {"member": "fluorinated β-Ga₂O₃(010), with 11.6 F per nm²", "note": "[surface] + Ga(NMe₂)₃ → [Ga with 1 NMe₂] + GaF(NMe₂)₂. The whole face can rebuild to a lower form.", "r²SCAN+rVV10": -1.21, "HSE06-D3(BJ)": -1.25, "rev-vdW-DF2": -1.26, "RPBE": -0.89, "ωB97M-V": -1.24}, {"member": "α-AlF₃(01-12) at its fivefold site", "note": "[surface] + Ga(NMe₂)₃ → [Al with 1 NMe₂] + GaF(NMe₂)₂. By a learned potential, the surface with 1 NMe₂ on its Al atom and 1 F fewer is metastable by about 0.6 eV.", "r²SCAN+rVV10": 0.49, "HSE06-D3(BJ)": 0.54, "rev-vdW-DF2": 0.47, "RPBE": 0.94}, {"member": "α-AlF₃(01-12) at its sixfold site", "note": "[surface] + Ga(NMe₂)₃ → [Al with 1 NMe₂] + GaF(NMe₂)₂.", "HSE06-D3(BJ)": 0.45, "RPBE": 0.81}, {"member": "α-AlF₃(01-12) with one added AlF₃ unit", "note": "[surface] + Ga(NMe₂)₃ → [Al with 1 NMe₂] + GaF(NMe₂)₂.", "RPBE": 0.02, "ωB97M-V": -0.42}, {"member": "α-AlF₃(11-20)", "note": "[surface] + Ga(NMe₂)₃ → [Al with 1 NMe₂] + GaF(NMe₂)₂.", "r²SCAN+rVV10": -0.06, "HSE06-D3(BJ)": -0.05, "rev-vdW-DF2": -0.08, "RPBE": 0.26, "ωB97M-V": -0.1}, {"member": "α-cristobalite SiO₂(101) with 4.9 F per nm²", "note": "[surface] + Ga(NMe₂)₃ → [Si with 1 NMe₂] + GaF(NMe₂)₂.", "r²SCAN+rVV10": -0.04, "HSE06-D3(BJ)": -0.12, "rev-vdW-DF2": -0.08, "RPBE": 0.08, "ωB97M-V": -0.1}, {"member": "β-PbF₂(111)", "note": "[surface] + Ga(NMe₂)₃ → [Pb with 1 NMe₂] + GaF(NMe₂)₂. With a first anionic ligand this site rebuilds locally, which in three cases gained only 0.1 to 0.2 eV in r²SCAN+rVV10. The other methods probably differ mostly over that, and not over the exchange. The vacancy rebuilds likewise. The whole face can rebuild to a lower form. Its own record lists a doubt.", "r²SCAN+rVV10": 0.76, "rev-vdW-DF2": 1.03, "RPBE": 1.43}, {"member": "β-Si₃N₄(0001) with 6.0 F and 6.0 NH per nm²", "note": "[surface] + Ga(NMe₂)₃ → [Si with 1 NMe₂] + GaF(NMe₂)₂. Its own record lists a doubt.", "HSE06-D3(BJ)": 0.17, "rev-vdW-DF2": 0.23, "RPBE": 0.61, "ωB97M-V": 0.16}, {"member": "β-ZrF₄(-111)", "note": "[surface] + Ga(NMe₂)₃ → [Zr with 1 NMe₂] + GaF(NMe₂)₂.", "r²SCAN+rVV10": 0.05, "HSE06-D3(BJ)": 0.05, "rev-vdW-DF2": 0.08, "RPBE": 0.16, "ωB97M-V": 0.12}, {"member": "β-ZrF₄(100)", "note": "[surface] + Ga(NMe₂)₃ → [Zr with 1 NMe₂] + GaF(NMe₂)₂.", "r²SCAN+rVV10": -0.11, "HSE06-D3(BJ)": -0.12, "rev-vdW-DF2": -0.05, "ωB97M-V": -0.04}, {"member": "β-ZrF₄(100) with one added ZrF₄ unit", "note": "[surface] + Ga(NMe₂)₃ → [Zr with 1 NMe₂] + GaF(NMe₂)₂. It starts from a rebuilt surface, 0.06 eV below the prepared one in r²SCAN+rVV10, in which the Zr atom has 6 F as neighbours. HSE06-D3(BJ), rev-vdW-DF2 and above all RPBE put the prepared surface below the rebuilt one, which shifts their values wherever only one side is rebuilt. With 1 NMe₂, the Zr atom has moved 2.2 Å from its place in the rebuilt surface.", "r²SCAN+rVV10": -0.19, "RPBE": -0.7, "ωB97M-V": -0.06}]}, {"quantity": "the energy of the whole removal from this site by that reagent, in eV", "methods_and_checks": ["A model of a step in thermal atomic layer etching. Materials and reagents are varied systematically, so this pair needn't be a known or workable etch. Each value is the energy of its equation's right side less the left, so a large positive one is a very unfavourable step. What isn't in square brackets is a gas. Each gas is the one written molecule, though some would condense or form dimers, as those of Al and Ga do strongly. Plane-wave PAW DFT, with no zero-point terms. Learned potentials proposed the structures, r²SCAN+rVV10 converged them, and any other method is a single point on those. RPBE has no dispersion term, so can put a state that dispersion binds, as it does a large adsorbed molecule, far too high. This sort missed our check against the temperatures at which chlorosilanes and TiCl₄ begin to etch fluoride powders, which tests only an order. Over 17 cases, the energy of an atom's whole removal from one flat face in r²SCAN+rVV10 put 28 of 38 like pairs (74%) in the measured order, where the mark was 75% and chance gives 50%. Those cases rest on seven slabs, and no other ligand or sort of surface was tested. With two or more ligands on the atom, one search alone can miss a far lower form. "], "members": [{"member": "BaF₂(111)", "note": "[surface] + Ga(NMe₂)₃ → [vacancy] + BaF(NMe₂) + GaF(NMe₂)₂.", "r²SCAN+rVV10": 6.95, "HSE06-D3(BJ)": 6.82, "rev-vdW-DF2": 6.45, "RPBE": 5.08, "ωB97M-V": 7.22}, {"member": "CaF₂(111)", "note": "[surface] + Ga(NMe₂)₃ → [vacancy] + CaF(NMe₂) + GaF(NMe₂)₂.", "r²SCAN+rVV10": 7.47, "HSE06-D3(BJ)": 7.38, "rev-vdW-DF2": 6.85, "RPBE": 5.5, "ωB97M-V": 7.64}, {"member": "CdF₂(111)", "note": "[surface] + Ga(NMe₂)₃ → [vacancy] + CdF(NMe₂) + GaF(NMe₂)₂.", "r²SCAN+rVV10": 4.63, "HSE06-D3(BJ)": 4.08, "rev-vdW-DF2": 3.6, "RPBE": 2.14, "ωB97M-V": 4.65}, {"member": "GaF₃(01-12) at its fivefold site", "note": "[surface] + Ga(NMe₂)₃ → [vacancy] + GaF₂(NMe₂) + GaF(NMe₂)₂. In r²SCAN+rVV10 the vacancy can heal by 1.1 eV.", "r²SCAN+rVV10": 4.26, "HSE06-D3(BJ)": 3.74, "rev-vdW-DF2": 3.23, "RPBE": 1.69, "ωB97M-V": 4.06}, {"member": "GaF₃(01-12) at its sixfold site", "note": "[surface] + Ga(NMe₂)₃ → [vacancy] + GaF₂(NMe₂) + GaF(NMe₂)₂. In r²SCAN+rVV10 the vacancy can heal by 1.0 eV.", "r²SCAN+rVV10": 4.17, "HSE06-D3(BJ)": 3.62, "rev-vdW-DF2": 3.12, "RPBE": 1.47, "ωB97M-V": 3.9}, {"member": "GaF₃(01-12) with one added GaF₃ unit", "note": "[surface] + Ga(NMe₂)₃ → [vacancy] + GaF₂(NMe₂) + GaF(NMe₂)₂.", "r²SCAN+rVV10": 2.5, "HSE06-D3(BJ)": 1.99, "rev-vdW-DF2": 1.65, "RPBE": 0.36, "ωB97M-V": 2.32}, {"member": "HfF₄(-111)", "note": "[surface] + Ga(NMe₂)₃ → [vacancy] + HfF₃(NMe₂) + GaF(NMe₂)₂. This slab ends otherwise than ZrF₄'s of the same face, with two terminal F on the site for one, so their difference isn't the element's.", "r²SCAN+rVV10": 3.32, "HSE06-D3(BJ)": 3.15, "rev-vdW-DF2": 2.71, "RPBE": 1.42, "ωB97M-V": 3.35}, {"member": "HfF₄(100)", "note": "[surface] + Ga(NMe₂)₃ → [vacancy] + HfF₃(NMe₂) + GaF(NMe₂)₂.", "r²SCAN+rVV10": 4.01, "HSE06-D3(BJ)": 3.58, "rev-vdW-DF2": 3.05, "RPBE": 1.07, "ωB97M-V": 4.08}, {"member": "HfF₄(100) with one added HfF₄ unit", "note": "[surface] + Ga(NMe₂)₃ → [vacancy] + HfF₃(NMe₂) + GaF(NMe₂)₂. It starts from a rebuilt surface, 0.09 eV below the prepared one in r²SCAN+rVV10, in which the Hf atom has 6 F as neighbours. HSE06-D3(BJ), rev-vdW-DF2 and above all RPBE put the prepared surface below the rebuilt one, which shifts their values wherever only one side is rebuilt.", "r²SCAN+rVV10": 2.58, "HSE06-D3(BJ)": 1.96, "rev-vdW-DF2": 1.63, "ωB97M-V": 2.67}, {"member": "InF₃(01-12)", "note": "[surface] + Ga(NMe₂)₃ → [vacancy] + InF₂(NMe₂) + GaF(NMe₂)₂.", "r²SCAN+rVV10": 4.5, "HSE06-D3(BJ)": 4.05, "rev-vdW-DF2": 3.46, "RPBE": 2.02, "ωB97M-V": 4.35}, {"member": "LaF₃(0001)", "note": "[surface] + Ga(NMe₂)₃ → [vacancy] + LaF₂(NMe₂) + GaF(NMe₂)₂.", "r²SCAN+rVV10": 7.07, "HSE06-D3(BJ)": 6.62, "rev-vdW-DF2": 6.08, "RPBE": 3.66, "ωB97M-V": 7.34}, {"member": "LiF(100)", "note": "[surface] + Ga(NMe₂)₃ → [vacancy] + Li(NMe₂) + GaF(NMe₂)₂.", "r²SCAN+rVV10": 5.16, "HSE06-D3(BJ)": 5.21, "rev-vdW-DF2": 4.77, "RPBE": 4.02, "ωB97M-V": 5.1}, {"member": "MgF₂(110)", "note": "[surface] + Ga(NMe₂)₃ → [vacancy] + MgF(NMe₂) + GaF(NMe₂)₂. In r²SCAN+rVV10 the vacancy can heal by 1.0 eV.", "r²SCAN+rVV10": 6.93, "HSE06-D3(BJ)": 6.64, "rev-vdW-DF2": 6.13, "RPBE": 4.89, "ωB97M-V": 6.68}, {"member": "NiF₂(110)", "note": "[surface] + Ga(NMe₂)₃ → [vacancy] + NiF(NMe₂) + GaF(NMe₂)₂. In r²SCAN+rVV10 the vacancy can heal by 0.9 eV. HSE06-D3(BJ) is less sure here.", "r²SCAN+rVV10": 4.9, "HSE06-D3(BJ)": 4.61, "rev-vdW-DF2": 3.26, "RPBE": 1.82, "ωB97M-V": 5.14}, {"member": "ScF₃(100) at its fivefold site", "note": "[surface] + Ga(NMe₂)₃ → [vacancy] + ScF₂(NMe₂) + GaF(NMe₂)₂. In r²SCAN+rVV10 the vacancy can heal by 0.5 eV. Its own record lists a doubt.", "r²SCAN+rVV10": 5.52, "HSE06-D3(BJ)": 6.01, "rev-vdW-DF2": 5.25, "RPBE": 4.89, "ωB97M-V": 5.63}, {"member": "ScF₃(100) at its sixfold site", "note": "[surface] + Ga(NMe₂)₃ → [vacancy] + ScF₂(NMe₂) + GaF(NMe₂)₂. Its own record lists a doubt.", "r²SCAN+rVV10": 5.05, "HSE06-D3(BJ)": 5.56, "rev-vdW-DF2": 4.81, "RPBE": 4.51, "ωB97M-V": 5.14}, {"member": "SnF₄(001)", "note": "[surface] + Ga(NMe₂)₃ → [vacancy] + SnF₃(NMe₂) + GaF(NMe₂)₂.", "r²SCAN+rVV10": 4.16, "HSE06-D3(BJ)": 3.61, "rev-vdW-DF2": 2.84, "RPBE": 0.95, "ωB97M-V": 3.88}, {"member": "SrF₂(111)", "note": "[surface] + Ga(NMe₂)₃ → [vacancy] + SrF(NMe₂) + GaF(NMe₂)₂.", "r²SCAN+rVV10": 7.74, "HSE06-D3(BJ)": 7.6, "rev-vdW-DF2": 7.17, "RPBE": 5.83, "ωB97M-V": 7.88}, {"member": "YF₃(010)", "note": "[surface] + Ga(NMe₂)₃ → [vacancy] + YF₂(NMe₂) + GaF(NMe₂)₂.", "r²SCAN+rVV10": 7.22, "HSE06-D3(BJ)": 6.61, "rev-vdW-DF2": 6.24, "RPBE": 4.0, "ωB97M-V": 7.37}, {"member": "ZnF₂(110)", "note": "[surface] + Ga(NMe₂)₃ → [vacancy] + ZnF(NMe₂) + GaF(NMe₂)₂. In r²SCAN+rVV10 the vacancy can heal by 0.7 eV.", "r²SCAN+rVV10": 3.86, "HSE06-D3(BJ)": 3.45, "rev-vdW-DF2": 2.92, "RPBE": 1.53, "ωB97M-V": 3.74}, {"member": "amorphous AlF₃", "note": "[surface] + Ga(NMe₂)₃ → [vacancy] + AlF₂(NMe₂) + GaF(NMe₂)₂. Its own record lists a doubt.", "r²SCAN+rVV10": 4.55, "HSE06-D3(BJ)": 4.08, "rev-vdW-DF2": 3.84, "RPBE": 2.44, "ωB97M-V": 4.37}, {"member": "amorphous AlOF", "note": "[surface] + Ga(NMe₂)₃ → [vacancy] + AlF₂(NMe₂) + GaF(NMe₂)₂. It starts from a rebuilt surface, 0.21 eV below the prepared one in r²SCAN+rVV10, in which the Al atom has 4 F and 2 O as neighbours. An O and an F have also traded sites about 5 Å from that atom, which gives 0.05 eV of that gain. Around the vacancy, 1 of the surface's own O has changed site. That state's energy includes this, on which the methods can differ much. In r²SCAN+rVV10 the vacancy can heal by 0.8 eV. Its own record lists a doubt.", "r²SCAN+rVV10": 5.72, "HSE06-D3(BJ)": 5.38, "rev-vdW-DF2": 4.74, "RPBE": 2.8, "ωB97M-V": 5.58}, {"member": "amorphous Al₂O₃ with 7.2 F per nm²", "note": "[surface] + Ga(NMe₂)₃ → [vacancy] + AlF₂(NMe₂) + GaF(NMe₂)₂. The whole face can rebuild to a lower form. Its own record lists a doubt.", "r²SCAN+rVV10": 3.48, "HSE06-D3(BJ)": 3.36, "rev-vdW-DF2": 2.91, "RPBE": 1.76, "ωB97M-V": 3.32}, {"member": "amorphous HfF₄", "note": "[surface] + Ga(NMe₂)₃ → [vacancy] + HfF₃(NMe₂) + GaF(NMe₂)₂. Its own record lists a doubt.", "r²SCAN+rVV10": 3.36, "HSE06-D3(BJ)": 3.08, "ωB97M-V": 3.45}, {"member": "amorphous HfOF₂", "note": "[surface] + Ga(NMe₂)₃ → [vacancy] + HfF₃(NMe₂) + GaF(NMe₂)₂. It starts from a rebuilt surface, 0.24 eV below the prepared one in r²SCAN+rVV10, in which the Hf atom has moved 2.1 Å and has 6 F and 1 O as neighbours. Its own record lists a doubt.", "r²SCAN+rVV10": 3.55, "HSE06-D3(BJ)": 3.0, "rev-vdW-DF2": 2.61, "ωB97M-V": 3.69}, {"member": "amorphous HfO₂ with 6.7 F per nm²", "note": "[surface] + Ga(NMe₂)₃ → [vacancy] + HfF₃(NMe₂) + GaF(NMe₂)₂. It starts from a rebuilt surface, 0.21 eV below the prepared one in r²SCAN+rVV10, in which the Hf atom has 5 F and 1 O as neighbours. An O and an F beside that atom have traded sites. Around the vacancy, 1 of the surface's own O has changed site. That state's energy includes this, on which the methods can differ much. The whole face can rebuild to a lower form. Its own record lists a doubt.", "r²SCAN+rVV10": 4.89, "HSE06-D3(BJ)": 4.62, "rev-vdW-DF2": 3.99, "RPBE": 2.23, "ωB97M-V": 5.06}, {"member": "amorphous ZrF₄", "note": "[surface] + Ga(NMe₂)₃ → [vacancy] + ZrF₃(NMe₂) + GaF(NMe₂)₂. Its own record lists a doubt.", "r²SCAN+rVV10": 3.37, "HSE06-D3(BJ)": 3.11, "rev-vdW-DF2": 2.78, "ωB97M-V": 3.42}, {"member": "fluorinated anatase TiO₂(101), with 10.3 F per nm²", "note": "[surface] + Ga(NMe₂)₃ → [vacancy] + TiF₃(NMe₂) + GaF(NMe₂)₂. Around the vacancy, 1 of the surface's own O has changed site. That state's energy includes this, on which the methods can differ much.", "r²SCAN+rVV10": 3.59, "HSE06-D3(BJ)": 3.6, "rev-vdW-DF2": 2.87, "RPBE": 1.11, "ωB97M-V": 3.6}, {"member": "fluorinated bixbyite In₂O₃(111), with 3.4 F per nm²", "note": "[surface] + Ga(NMe₂)₃ → [vacancy] + InF₂(NMe₂) + GaF(NMe₂)₂.", "r²SCAN+rVV10": 6.29, "HSE06-D3(BJ)": 5.81, "rev-vdW-DF2": 5.15, "RPBE": 3.41, "ωB97M-V": 6.35}, {"member": "fluorinated bixbyite Y₂O₃(111), with 3.1 F per nm²", "note": "[surface] + Ga(NMe₂)₃ → [vacancy] + YF₂(NMe₂) + GaF(NMe₂)₂.", "r²SCAN+rVV10": 9.22, "HSE06-D3(BJ)": 8.95, "rev-vdW-DF2": 8.31, "RPBE": 6.32, "ωB97M-V": 9.56}, {"member": "fluorinated monoclinic HfO₂(-111), with 18.3 F per nm²", "note": "[surface] + Ga(NMe₂)₃ → [vacancy] + HfF₃(NMe₂) + GaF(NMe₂)₂. It starts from a rebuilt surface, 1.19 eV below the prepared one in r²SCAN+rVV10, in which the Hf atom has already come out onto the surface, 6.3 Å from its site, and has 6 F as neighbours. An O and an F have also traded sites 8 Å from that atom, which gives 0.2 eV of that gain. The whole face can rebuild to a lower form. Its own record lists a doubt.", "r²SCAN+rVV10": 3.14, "HSE06-D3(BJ)": 2.94, "rev-vdW-DF2": 2.55, "RPBE": 1.29, "ωB97M-V": 3.26}, {"member": "fluorinated monoclinic ZrO₂(-111), with 18.0 F per nm²", "note": "[surface] + Ga(NMe₂)₃ → [vacancy] + ZrF₃(NMe₂) + GaF(NMe₂)₂. It starts from a rebuilt surface, 0.85 eV below the prepared one in r²SCAN+rVV10, in which the Zr atom has already come out onto the surface, 6.4 Å from its site, and has 6 F as neighbours. An O and an F have also traded sites 8 Å from that atom, which gives 0.2 eV of that gain. The whole face can rebuild to a lower form. Its own record lists a doubt.", "r²SCAN+rVV10": 3.05, "HSE06-D3(BJ)": 2.85, "rev-vdW-DF2": 2.49, "RPBE": 1.18, "ωB97M-V": 3.15}, {"member": "fluorinated rutile SnO₂(110), with 9.3 F per nm²", "note": "[surface] + Ga(NMe₂)₃ → [vacancy] + SnF₃(NMe₂) + GaF(NMe₂)₂. Its own record lists a doubt.", "r²SCAN+rVV10": 5.55, "HSE06-D3(BJ)": 5.3, "rev-vdW-DF2": 4.25, "RPBE": 2.15, "ωB97M-V": 5.57}, {"member": "fluorinated wurtzite ZnO(10-10), with 11.9 F per nm²", "note": "[surface] + Ga(NMe₂)₃ → [vacancy] + ZnF(NMe₂) + GaF(NMe₂)₂. Around the vacancy, 1 of the surface's own O has changed site. That state's energy includes this, on which the methods can differ much. The whole face can rebuild to a lower form.", "HSE06-D3(BJ)": 2.46, "rev-vdW-DF2": 2.04, "RPBE": 1.11, "ωB97M-V": 2.57}, {"member": "fluorinated α-Al₂O₃(0001), with 10.2 F per nm²", "note": "[surface] + Ga(NMe₂)₃ → [vacancy] + AlF₂(NMe₂) + GaF(NMe₂)₂. It starts from a rebuilt surface, 0.97 eV below the prepared one in r²SCAN+rVV10, in which the Al atom has moved 5.5 Å and has 3 F and 3 O as neighbours. Its own record lists a doubt.", "r²SCAN+rVV10": 4.61, "HSE06-D3(BJ)": 4.44, "rev-vdW-DF2": 4.04, "RPBE": 2.87, "ωB97M-V": 4.47}, {"member": "fluorinated α-Al₂O₃(0001), with 15.3 F per nm²", "note": "[surface] + Ga(NMe₂)₃ → [vacancy] + AlF₂(NMe₂) + GaF(NMe₂)₂. Its own record lists a doubt.", "r²SCAN+rVV10": 5.01, "HSE06-D3(BJ)": 4.75, "rev-vdW-DF2": 4.16, "RPBE": 2.46, "ωB97M-V": 4.84}, {"member": "fluorinated β-Ga₂O₃(010), with 11.6 F per nm²", "note": "[surface] + Ga(NMe₂)₃ → [vacancy] + GaF₂(NMe₂) + GaF(NMe₂)₂. In r²SCAN+rVV10 the vacancy can heal by 1.2 eV. The whole face can rebuild to a lower form.", "r²SCAN+rVV10": 4.47, "HSE06-D3(BJ)": 3.86, "rev-vdW-DF2": 3.48, "ωB97M-V": 4.42}, {"member": "α-AlF₃(01-12) at its fivefold site", "note": "[surface] + Ga(NMe₂)₃ → [vacancy] + AlF₂(NMe₂) + GaF(NMe₂)₂. In r²SCAN+rVV10 the vacancy can heal by 0.7 eV.", "r²SCAN+rVV10": 5.85, "HSE06-D3(BJ)": 5.38, "rev-vdW-DF2": 4.91, "RPBE": 3.25, "ωB97M-V": 5.63}, {"member": "α-AlF₃(01-12) at its sixfold site", "note": "[surface] + Ga(NMe₂)₃ → [vacancy] + AlF₂(NMe₂) + GaF(NMe₂)₂. In r²SCAN+rVV10 the vacancy can heal by 0.8 eV.", "r²SCAN+rVV10": 5.92, "HSE06-D3(BJ)": 5.45, "rev-vdW-DF2": 4.96, "RPBE": 3.33, "ωB97M-V": 5.69}, {"member": "α-AlF₃(01-12) with one added AlF₃ unit", "note": "[surface] + Ga(NMe₂)₃ → [vacancy] + AlF₂(NMe₂) + GaF(NMe₂)₂.", "r²SCAN+rVV10": 3.67, "HSE06-D3(BJ)": 3.34, "rev-vdW-DF2": 3.0, "RPBE": 1.83, "ωB97M-V": 3.48}, {"member": "α-AlF₃(11-20)", "note": "[surface] + Ga(NMe₂)₃ → [vacancy] + AlF₂(NMe₂) + GaF(NMe₂)₂. In r²SCAN+rVV10 the vacancy can heal by 0.9 eV.", "r²SCAN+rVV10": 4.44, "HSE06-D3(BJ)": 4.06, "rev-vdW-DF2": 3.67, "RPBE": 2.24, "ωB97M-V": 4.22}, {"member": "β-PbF₂(111)", "note": "[surface] + Ga(NMe₂)₃ → [vacancy] + PbF(NMe₂) + GaF(NMe₂)₂. With a first anionic ligand this site rebuilds locally, which in three cases gained only 0.1 to 0.2 eV in r²SCAN+rVV10. The other methods probably differ mostly over that, and not over the exchange. The vacancy rebuilds likewise. The whole face can rebuild to a lower form. Its own record lists a doubt.", "r²SCAN+rVV10": 2.8, "HSE06-D3(BJ)": 3.18, "rev-vdW-DF2": 3.27, "RPBE": 2.83, "ωB97M-V": 2.95}, {"member": "β-ZrF₄(-111)", "note": "[surface] + Ga(NMe₂)₃ → [vacancy] + ZrF₃(NMe₂) + GaF(NMe₂)₂.", "r²SCAN+rVV10": 3.14, "HSE06-D3(BJ)": 2.8, "rev-vdW-DF2": 2.42, "RPBE": 0.81, "ωB97M-V": 3.19}, {"member": "β-ZrF₄(100)", "note": "[surface] + Ga(NMe₂)₃ → [vacancy] + ZrF₃(NMe₂) + GaF(NMe₂)₂.", "r²SCAN+rVV10": 3.84, "HSE06-D3(BJ)": 3.48, "rev-vdW-DF2": 2.96, "RPBE": 0.94, "ωB97M-V": 3.94}, {"member": "β-ZrF₄(100) with one added ZrF₄ unit", "note": "[surface] + Ga(NMe₂)₃ → [vacancy] + ZrF₃(NMe₂) + GaF(NMe₂)₂. It starts from a rebuilt surface, 0.06 eV below the prepared one in r²SCAN+rVV10, in which the Zr atom has 6 F as neighbours. HSE06-D3(BJ), rev-vdW-DF2 and above all RPBE put the prepared surface below the rebuilt one, which shifts their values wherever only one side is rebuilt.", "r²SCAN+rVV10": 2.49, "HSE06-D3(BJ)": 1.92, "rev-vdW-DF2": 1.6, "ωB97M-V": 2.56}]}]}